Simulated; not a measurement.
{"material": "Li in Ti at 550 K", "family": "solutes at the grain boundaries of liners, plugs and other chip metals", "design": {"metal": "Ti", "solute": "Li", "kelvin": 550}, "subject": "A solute's segregation to high-angle grain boundaries of a metal", "method": "The DFT code: r²SCAN with PAW at 420 eV and Gaussian smearing of 0.2 eV, extrapolated to none, with spin where the host is Co, and a starting spin on solutes that may keep one. One solute lies in a crystal of 96 to 128 atoms, or at one of three high-angle boundaries in a periodic bicrystal of 80 to 112. The learned potential PET-OMat (or PET-MAD, for Ti, and for O and F in Co, Mo and W) picks up to four sites at each, and DFT relaxes them. The boundaries' widths, the harmonic vibrations and the thermal expansion come from such a potential. White and Coghlan's isotherm combines the sites. Each energy is corrected, from DFT's stress, for the strain that the cell would release if the grain could swell or the boundary widen. The boundary's stiffness is the potential's.", "check_against_measurements": {"summary": "No usable free energy of one solute was found measured in any of these metals, so the checks are on others. On fourteen pairs in Cu, Ni, Al, Pt and Nb, the change between two solutes was 0.28 eV off, against 0.46 for predicting no change, and on ten in Fe it was 0.55 against 0.35, mostly since P and S were 1.1 and 0.7 eV too strong, with nearly every large change in the right direction. The measured values were about 0.6 of ours, so the error grows with the strength. Four pairs in hcp metals were checked, which is too few for a verdict. Ca and Y in Mg (−0.37 and −0.25 eV) were near the −0.32 and −0.27 that we derived from single boundaries' profiles (Mouhib 2024, whose own value from the peak is about −0.16, and Robson 2016). Co and Cr in Zr were too strong by 1.2 and 0.5 eV, against tracer diffusion's −0.07 and 0 (Corvalán Moya 2007), and the cause is unchecked. In an as-grown Ru film, which needn't be at equilibrium, one impurity that segregates in our calculation wasn't enriched at the boundaries (Wang and co-workers). Nothing checks the deepest site or the added volume, and the clean boundaries' energies, which the reports print, failed a check against hot metals, by threefold in W and Mo.", "properties": {"free energy of segregation to the boundaries": {"bar": "unchecked", "least_change_taken_as_resolved": "0.7 eV"}}, "failed": {"a clean boundary's energy": "an error in a change of 0.60 in the logarithm, against a bar of 0.30 and 0.50 for predicting no change"}}, "limits": "Three ordered boundaries stand for a polycrystal's. The sites fill independently, so solutes neither attract nor repel one another, beyond their own images 5 to 10 Å away. Whether the solute would dissolve or precipitate isn't tested. A site is set aside if the boundary rebuilds around it and stays so without the solute. In the small cell one grain can slide about 1 Å towards a solute. Such sites are kept, and their number is rough. A solute with no preference comes out near −0.05 eV, since the sites that are counted can make several monolayers. The boundaries in Ti, hcp Co and Au include twins or other boundaries of low energy, since some that are more general rebuild in the potential. r²SCAN in the DFT code gives hcp Co a fault of −75 mJ/m², against a measured 27 (Korner 1983), and magnetises Pd, which is held nonmagnetic here. The causes are unchecked. A solute with spin starts from one state in each cell, and no lower one is sought. In test cells of non-magnetic metals, of which only Cu's had a grain boundary, other starts lowered none by more than 0.13 eV, except Co in Au (0.7 eV). At the twist boundaries of Ti and hcp Co, the k-mesh lacks some of the cell's symmetry along its long axis, which the DFT code may warn of. The effect wasn't measured.", "values": [{"property": "volume that one dissolved atom adds", "value": -1.914, "unit": "Å³"}, {"property": "free energy of segregation to the boundaries", "value": -0.184, "unit": "eV"}, {"property": "segregation energy at the deepest site that was calculated", "value": -0.222, "unit": "eV"}], "free_energy_of_segregation_eV_by_kelvin": {"400": -0.17, "500": -0.179, "600": -0.19, "700": -0.202, "800": -0.216, "900": -0.229}, "report": "Ti is hcp here, with a = 2.935 Å, c = 4.637 Å and a bulk modulus of 118 GPa.\nIn the grain, Li (in place of one Ti, 12 neighbours at 2.87–2.94 Å and the next at 4.13) changes the volume by -1.91 Å³, or -11% of one Ti atom's. The learned potential PET-MAD relaxed that cell, and r²SCAN relaxed it further.\nThe energy to move one Li from the grain to each site, without vibrations, so that a negative one attracts it. The learned potential PET-MAD picked and first relaxed these sites, and r²SCAN in the DFT code relaxed them further wherever its forces asked for that. A site's number names a place in that clean boundary, and is the same for every solute in this metal. Its count can take in other sites that are nearly alike.\n  Σ13(31-40) tilt, clean 0.84 J/m² at 0 K:\n    -0.22 eV, counted as 2.0 sites/nm² (in place of one Ti, 0.0 Å from site 10, 12 neighbours at 2.69–3.23 Å and the next at 3.99)\n    -0.16 eV, counted as 2.0 sites/nm² (in place of one Ti, 0.1 Å from site 9, 12 neighbours at 2.68–3.23 Å and the next at 3.92)\n    -0.11 eV, counted as 4.1 sites/nm² (in place of one Ti, 0.1 Å from site 15, 12 neighbours at 2.64–3.17 Å and the next at 3.95)\n    +0.55 eV, counted as 2.0 sites/nm² (interstitial, 8 neighbours at 2.47–2.79 Å and the next at 3.10)\n  (10-11) twin, clean 0.12 J/m² at 0 K:\n    -0.19 eV, counted as 6.4 sites/nm² (in place of one Ti, 0.0 Å from site 2, with like sites only 2.94 Å apart, 11 neighbours at 2.62–2.99 Å and the next at 3.96)\n    -0.05 eV, counted as 32.2 sites/nm² (in place of one Ti, 0.0 Å from site 6, with like sites only 2.94 Å apart, 12 neighbours at 2.80–2.98 Å and the next at 4.08)\n    +0.04 eV, counted as 12.9 sites/nm² (in place of one Ti, 0.0 Å from site 8, with like sites only 2.88 Å apart, 12 neighbours at 2.85–2.97 Å and the next at 4.09)\n  Σ7(0001) twist, clean 0.39 J/m² at 0 K:\n    -0.08 eV, counted as 23.0 sites/nm² (in place of one Ti, 0.1 Å from site 3, with like sites only 2.95 Å apart, 12 neighbours at 2.64–3.32 Å and the next at 3.85)\n    -0.01 eV, counted as 19.1 sites/nm² (in place of one Ti, 0.0 Å from site 7, with like sites only 2.86 Å apart, 12 neighbours at 2.87–2.96 Å and the next at 4.08)\n    +0.08 eV, counted as 3.8 sites/nm² (in place of one Ti, 0.1 Å from site 1, with like sites only 2.60 Å apart, 10 neighbours at 2.50–3.07 Å and the next at 3.84), with an unstable mode in the potential\nTo the three boundaries together, at 550 K and a quarter of a monolayer, the free energy of segregation is -0.18 eV. It would be -0.14 without the vibrations and thermal expansion, which are the learned potential's, on the structures that it relaxed.", "cells": [{"cell": "clean grain", "k_mesh": [5, 5, 4], "energy_eV": -240419.26746947475, "stress_GPa": [[-0.0823, -0.0, 0.0], [-0.0, -0.0823, 0.0], [0.0, 0.0, -0.0944]], "total_site_moment_bohr_magnetons": 0.0, "start_made_by": "the ideal lattice", "start_angstrom": {"symbols": ["Ti", "Ti", "Ti", "Ti", "Ti", "Ti", "Ti", "Ti", "Ti", "Ti", "Ti", "Ti", "Ti", "Ti", "Ti", "Ti", "Ti", "Ti", "Ti", "Ti", "Ti", "Ti", "Ti", "Ti", "Ti", "Ti", "Ti", "Ti", "Ti", "Ti", "Ti", "Ti", "Ti", "Ti", "Ti", "Ti", "Ti", "Ti", "Ti", "Ti", "Ti", "Ti", "Ti", "Ti", "Ti", "Ti", "Ti", "Ti", "Ti", "Ti", "Ti", "Ti", "Ti", "Ti", "Ti", "Ti", "Ti", "Ti", "Ti", "Ti", "Ti", "Ti", "Ti", "Ti", "Ti", "Ti", "Ti", "Ti", "Ti", "Ti", "Ti", "Ti", "Ti", "Ti", "Ti", "Ti", "Ti", "Ti", "Ti", "Ti", "Ti", "Ti", "Ti", "Ti", "Ti", "Ti", "Ti", "Ti", "Ti", "Ti", "Ti", "Ti", "Ti", "Ti", "Ti", "Ti"], "cell": [[11.7404, 0.0, 0.0], [-5.8702, 10.167485, 0.0], [0.0, 0.0, 13.9107]], "positions": [[0.0, 0.0, 0.0], [0.0, 1.694581, 2.31845], [0.0, 0.0, 4.6369], [0.0, 1.694581, 6.95535], [0.0, 0.0, 9.2738], [0.0, 1.694581, 11.59225], [-1.46755, 2.541871, 0.0], [-1.46755, 4.236452, 2.31845], [-1.46755, 2.541871, 4.6369], [-1.46755, 4.236452, 6.95535], [-1.46755, 2.541871, 9.2738], [-1.46755, 4.236452, 11.59225], [-2.9351, 5.083742, 0.0], [-2.9351, 6.778323, 2.31845], [-2.9351, 5.083742, 4.6369], [-2.9351, 6.778323, 6.95535], [-2.9351, 5.083742, 9.2738], [-2.9351, 6.778323, 11.59225], [-4.40265, 7.625613, 0.0], [-4.40265, 9.320194, 2.31845], [-4.40265, 7.625613, 4.6369], [-4.40265, 9.320194, 6.95535], [-4.40265, 7.625613, 9.2738], [-4.40265, 9.320194, 11.59225], [2.9351, 0.0, 0.0], [2.9351, 1.694581, 2.31845], [2.9351, 0.0, 4.6369], [2.9351, 1.694581, 6.95535], [2.9351, 0.0, 9.2738], [2.9351, 1.694581, 11.59225], [1.46755, 2.541871, 0.0], [1.46755, 4.236452, 2.31845], [1.46755, 2.541871, 4.6369], [1.46755, 4.236452, 6.95535], [1.46755, 2.541871, 9.2738], [1.46755, 4.236452, 11.59225], [0.0, 5.083742, 0.0], [0.0, 6.778323, 2.31845], [0.0, 5.083742, 4.6369], [0.0, 6.778323, 6.95535], [0.0, 5.083742, 9.2738], [0.0, 6.778323, 11.59225], [-1.46755, 7.625613, 0.0], [-1.46755, 9.320194, 2.31845], [-1.46755, 7.625613, 4.6369], [-1.46755, 9.320194, 6.95535], [-1.46755, 7.625613, 9.2738], [-1.46755, 9.320194, 11.59225], [5.8702, 0.0, 0.0], [5.8702, 1.694581, 2.31845], [5.8702, 0.0, 4.6369], [5.8702, 1.694581, 6.95535], [5.8702, 0.0, 9.2738], [5.8702, 1.694581, 11.59225], [4.40265, 2.541871, 0.0], [4.40265, 4.236452, 2.31845], [4.40265, 2.541871, 4.6369], [4.40265, 4.236452, 6.95535], [4.40265, 2.541871, 9.2738], [4.40265, 4.236452, 11.59225], [2.9351, 5.083742, 0.0], [2.9351, 6.778323, 2.31845], [2.9351, 5.083742, 4.6369], [2.9351, 6.778323, 6.95535], [2.9351, 5.083742, 9.2738], [2.9351, 6.778323, 11.59225], [1.46755, 7.625613, 0.0], [1.46755, 9.320194, 2.31845], [1.46755, 7.625613, 4.6369], [1.46755, 9.320194, 6.95535], [1.46755, 7.625613, 9.2738], [1.46755, 9.320194, 11.59225], [8.8053, 0.0, 0.0], [8.8053, 1.694581, 2.31845], [8.8053, 0.0, 4.6369], [8.8053, 1.694581, 6.95535], [8.8053, 0.0, 9.2738], [8.8053, 1.694581, 11.59225], [7.33775, 2.541871, 0.0], [7.33775, 4.236452, 2.31845], [7.33775, 2.541871, 4.6369], [7.33775, 4.236452, 6.95535], [7.33775, 2.541871, 9.2738], [7.33775, 4.236452, 11.59225], [5.8702, 5.083742, 0.0], [5.8702, 6.778323, 2.31845], [5.8702, 5.083742, 4.6369], [5.8702, 6.778323, 6.95535], [5.8702, 5.083742, 9.2738], [5.8702, 6.778323, 11.59225], [4.40265, 7.625613, 0.0], [4.40265, 9.320194, 2.31845], [4.40265, 7.625613, 4.6369], [4.40265, 9.320194, 6.95535], [4.40265, 7.625613, 9.2738], [4.40265, 9.320194, 11.59225]]}, "relaxed_by_dft_angstrom": {"symbols": ["Ti", "Ti", "Ti", "Ti", "Ti", "Ti", "Ti", "Ti", "Ti", "Ti", "Ti", "Ti", "Ti", "Ti", "Ti", "Ti", "Ti", "Ti", "Ti", "Ti", "Ti", "Ti", "Ti", "Ti", "Ti", "Ti", "Ti", "Ti", "Ti", "Ti", "Ti", "Ti", "Ti", "Ti", "Ti", "Ti", "Ti", "Ti", "Ti", "Ti", "Ti", "Ti", "Ti", "Ti", "Ti", "Ti", "Ti", "Ti", "Ti", "Ti", "Ti", "Ti", "Ti", "Ti", "Ti", "Ti", "Ti", "Ti", "Ti", "Ti", "Ti", "Ti", "Ti", "Ti", "Ti", "Ti", "Ti", "Ti", "Ti", "Ti", "Ti", "Ti", "Ti", "Ti", "Ti", "Ti", "Ti", "Ti", "Ti", "Ti", "Ti", "Ti", "Ti", "Ti", "Ti", "Ti", "Ti", "Ti", "Ti", "Ti", "Ti", "Ti", "Ti", "Ti", "Ti", "Ti"], "cell": [[11.7404, 0.0, 0.0], [-5.8702, 10.167485, 0.0], [0.0, 0.0, 13.9107]], "positions": [[-0.0, -0.0, -0.0], [0.0, 1.694581, 2.31845], [-0.0, -0.0, 4.6369], [0.0, 1.694581, 6.95535], [-0.0, -0.0, 9.2738], [0.0, 1.694581, 11.59225], [-1.46755, 2.541871, -0.0], [-1.46755, 4.236452, 2.31845], [-1.46755, 2.541871, 4.6369], [-1.46755, 4.236452, 6.95535], [-1.46755, 2.541871, 9.2738], [-1.46755, 4.236452, 11.59225], [-2.9351, 5.083742, -0.0], [-2.9351, 6.778323, 2.31845], [-2.9351, 5.083742, 4.6369], [-2.9351, 6.778323, 6.95535], [-2.9351, 5.083742, 9.2738], [-2.9351, 6.778323, 11.59225], [-4.40265, 7.625613, -0.0], [-4.40265, 9.320194, 2.31845], [-4.40265, 7.625613, 4.6369], [-4.40265, 9.320194, 6.95535], [-4.40265, 7.625613, 9.2738], [-4.40265, 9.320194, 11.59225], [2.9351, -0.0, -0.0], [2.9351, 1.694581, 2.31845], [2.9351, -0.0, 4.6369], [2.9351, 1.694581, 6.95535], [2.9351, -0.0, 9.2738], [2.9351, 1.694581, 11.59225], [1.46755, 2.541871, -0.0], [1.46755, 4.236452, 2.31845], [1.46755, 2.541871, 4.6369], [1.46755, 4.236452, 6.95535], [1.46755, 2.541871, 9.2738], [1.46755, 4.236452, 11.59225], [-0.0, 5.083742, -0.0], [-0.0, 6.778323, 2.31845], [-0.0, 5.083742, 4.6369], [-0.0, 6.778323, 6.95535], [-0.0, 5.083742, 9.2738], [-0.0, 6.778323, 11.59225], [-1.46755, 7.625613, -0.0], [-1.46755, 9.320194, 2.31845], [-1.46755, 7.625613, 4.6369], [-1.46755, 9.320194, 6.95535], [-1.46755, 7.625613, 9.2738], [-1.46755, 9.320194, 11.59225], [5.8702, -0.0, -0.0], [5.8702, 1.694581, 2.31845], [5.8702, -0.0, 4.6369], [5.8702, 1.694581, 6.95535], [5.8702, -0.0, 9.2738], [5.8702, 1.694581, 11.59225], [4.40265, 2.541871, -0.0], [4.40265, 4.236452, 2.31845], [4.40265, 2.541871, 4.6369], [4.40265, 4.236452, 6.95535], [4.40265, 2.541871, 9.2738], [4.40265, 4.236452, 11.59225], [2.9351, 5.083742, -0.0], [2.9351, 6.778323, 2.31845], [2.9351, 5.083742, 4.6369], [2.9351, 6.778323, 6.95535], [2.9351, 5.083742, 9.2738], [2.9351, 6.778323, 11.59225], [1.46755, 7.625613, -0.0], [1.46755, 9.320194, 2.31845], [1.46755, 7.625613, 4.6369], [1.46755, 9.320194, 6.95535], [1.46755, 7.625613, 9.2738], [1.46755, 9.320194, 11.59225], [8.8053, -0.0, -0.0], [8.8053, 1.694581, 2.31845], [8.8053, -0.0, 4.6369], [8.8053, 1.694581, 6.95535], [8.8053, -0.0, 9.2738], [8.8053, 1.694581, 11.59225], [7.33775, 2.541871, -0.0], [7.33775, 4.236452, 2.31845], [7.33775, 2.541871, 4.6369], [7.33775, 4.236452, 6.95535], [7.33775, 2.541871, 9.2738], [7.33775, 4.236452, 11.59225], [5.8702, 5.083742, -0.0], [5.8702, 6.778323, 2.31845], [5.8702, 5.083742, 4.6369], [5.8702, 6.778323, 6.95535], [5.8702, 5.083742, 9.2738], [5.8702, 6.778323, 11.59225], [4.40265, 7.625613, -0.0], [4.40265, 9.320194, 2.31845], [4.40265, 7.625613, 4.6369], [4.40265, 9.320194, 6.95535], [4.40265, 7.625613, 9.2738], [4.40265, 9.320194, 11.59225]]}}, {"cell": "grain with one Li", "site": "in place of one Ti, 12 neighbours at 2.87–2.94 Å and the next at 4.13", "energy_from_the_grain_eV": 0.0, "k_mesh": [5, 5, 4], "energy_eV": -238119.04991889154, "stress_GPa": [[0.0501, -0.0, -0.0], [-0.0, 0.0501, -0.0], [-0.0, -0.0, 0.0471]], "total_site_moment_bohr_magnetons": 0.0, "start_made_by": "relaxation in the learned potential PET-MAD", "start_angstrom": {"symbols": ["Li", "Ti", "Ti", "Ti", "Ti", "Ti", "Ti", "Ti", "Ti", "Ti", "Ti", "Ti", "Ti", "Ti", "Ti", "Ti", "Ti", "Ti", "Ti", "Ti", "Ti", "Ti", "Ti", "Ti", "Ti", "Ti", "Ti", "Ti", "Ti", "Ti", "Ti", "Ti", "Ti", "Ti", "Ti", "Ti", "Ti", "Ti", "Ti", "Ti", "Ti", "Ti", "Ti", "Ti", "Ti", "Ti", "Ti", "Ti", "Ti", "Ti", "Ti", "Ti", "Ti", "Ti", "Ti", "Ti", "Ti", "Ti", "Ti", "Ti", "Ti", "Ti", "Ti", "Ti", "Ti", "Ti", "Ti", "Ti", "Ti", "Ti", "Ti", "Ti", "Ti", "Ti", "Ti", "Ti", "Ti", "Ti", "Ti", "Ti", "Ti", "Ti", "Ti", "Ti", "Ti", "Ti", "Ti", "Ti", "Ti", "Ti", "Ti", "Ti", "Ti", "Ti", "Ti", "Ti"], "cell": [[11.7404, 0.0, 0.0], [-5.8702, 10.167485, 0.0], [0.0, 0.0, 13.9107]], "positions": [[0.000944, 0.003896, 0.004883], [0.000944, 1.700712, 2.323506], [0.000944, 0.003896, 4.595956], [0.000944, 1.689623, 6.960233], [0.000944, 0.003896, 9.32451], [0.000944, 1.700712, 11.59696], [-1.49834, 2.528449, 0.004883], [-1.467438, 4.237583, 2.319203], [-1.463309, 2.546151, 4.642473], [-1.463601, 4.240533, 6.960233], [-1.463309, 2.546151, 9.277993], [-1.467438, 4.237583, 11.601263], [-2.932904, 5.088361, 0.004883], [-2.936967, 6.782881, 2.319203], [-2.934662, 5.087347, 4.640332], [-2.932493, 6.784729, 6.960233], [-2.934662, 5.087347, 9.280134], [-2.936967, 6.782881, 11.601263], [-4.432571, 7.610686, 0.004883], [-4.39977, 9.322973, 2.323506], [-4.399725, 7.632173, 4.642473], [-4.409374, 9.328518, 6.960233], [-4.399725, 7.632173, 9.277993], [-4.39977, 9.322973, 11.59696], [2.936913, 0.040038, 0.004883], [2.929261, 1.694561, 2.325969], [2.934728, 0.000849, 4.642473], [2.939795, 1.700643, 6.960233], [2.934728, 0.000849, 9.277993], [2.929261, 1.694561, 11.594497], [1.500229, 2.528449, 0.004883], [1.469326, 4.237583, 2.319203], [1.465197, 2.546151, 4.642473], [1.465489, 4.240533, 6.960233], [1.465197, 2.546151, 9.277993], [1.469326, 4.237583, 11.601263], [0.000944, 5.073136, 0.004883], [0.000944, 6.782219, 2.313088], [0.000944, 5.09087, 4.638404], [0.000944, 6.782219, 6.960233], [0.000944, 5.09087, 9.282062], [0.000944, 6.782219, 11.607378], [-1.479166, 7.636761, 0.004883], [-1.468585, 9.326194, 2.319203], [-1.463807, 7.627894, 4.638404], [-1.467948, 9.321396, 6.960233], [-1.463807, 7.627894, 9.282062], [-1.468585, 9.326194, 11.601263], [5.871144, 0.00245, 0.004883], [5.871144, 1.695687, 2.319087], [5.871144, 0.00448, 4.640332], [5.871144, 1.698481, 6.960233], [5.871144, 0.00448, 9.280134], [5.871144, 1.695687, 11.601379], [4.397224, 2.542089, 0.004883], [4.401178, 4.241743, 2.319087], [4.404698, 2.546405, 4.640783], [4.403598, 4.240346, 6.960233], [4.404698, 2.546405, 9.279684], [4.401178, 4.241743, 11.601379], [2.934792, 5.088361, 0.004883], [2.938855, 6.782881, 2.319203], [2.93655, 5.087347, 4.640332], [2.934382, 6.784729, 6.960233], [2.93655, 5.087347, 9.280134], [2.938855, 6.782881, 11.601263], [1.481054, 7.636761, 0.004883], [1.470473, 9.326194, 2.319203], [1.465696, 7.627894, 4.638404], [1.469836, 9.321396, 6.960233], [1.465696, 7.627894, 9.282062], [1.470473, 9.326194, 11.601263], [8.805375, 0.040038, 0.004883], [8.813027, 1.694561, 2.325969], [8.80756, 0.000849, 4.642473], [8.802493, 1.700643, 6.960233], [8.80756, 0.000849, 9.277993], [8.813027, 1.694561, 11.594497], [7.345065, 2.542089, 0.004883], [7.34111, 4.241743, 2.319087], [7.33759, 2.546405, 4.640783], [7.338691, 4.240346, 6.960233], [7.33759, 2.546405, 9.279684], [7.34111, 4.241743, 11.601379], [5.871144, 5.094995, 0.004883], [5.871144, 6.790052, 2.325969], [5.871144, 5.086364, 4.640783], [5.871144, 6.777888, 6.960233], [5.871144, 5.086364, 9.279684], [5.871144, 6.790052, 11.594497], [4.434459, 7.610686, 0.004883], [4.401659, 9.322973, 2.323506], [4.401614, 7.632173, 4.642473], [4.411262, 9.328518, 6.960233], [4.401614, 7.632173, 9.277993], [4.401659, 9.322973, 11.59696]]}, "relaxed_by_dft_angstrom": {"symbols": ["Li", "Ti", "Ti", "Ti", "Ti", "Ti", "Ti", "Ti", "Ti", "Ti", "Ti", "Ti", "Ti", "Ti", "Ti", "Ti", "Ti", "Ti", "Ti", "Ti", "Ti", "Ti", "Ti", "Ti", "Ti", "Ti", "Ti", "Ti", "Ti", "Ti", "Ti", "Ti", "Ti", "Ti", "Ti", "Ti", "Ti", "Ti", "Ti", "Ti", "Ti", "Ti", "Ti", "Ti", "Ti", "Ti", "Ti", "Ti", "Ti", "Ti", "Ti", "Ti", "Ti", "Ti", "Ti", "Ti", "Ti", "Ti", "Ti", "Ti", "Ti", "Ti", "Ti", "Ti", "Ti", "Ti", "Ti", "Ti", "Ti", "Ti", "Ti", "Ti", "Ti", "Ti", "Ti", "Ti", "Ti", "Ti", "Ti", "Ti", "Ti", "Ti", "Ti", "Ti", "Ti", "Ti", "Ti", "Ti", "Ti", "Ti", "Ti", "Ti", "Ti", "Ti", "Ti", "Ti"], "cell": [[11.7404, 0.0, 0.0], [-5.8702, 10.167485, 0.0], [0.0, 0.0, 13.9107]], "positions": [[0.000944, 0.003896, 0.004883], [0.000944, 1.711962, 2.312789], [0.000944, 0.003896, 4.564871], [0.000944, 1.676544, 6.960233], [0.000944, 0.003896, 9.355595], [0.000944, 1.711962, 11.607677], [-1.498423, 2.530257, 0.004883], [-1.468344, 4.237218, 2.322822], [-1.456992, 2.543131, 4.646313], [-1.460798, 4.241592, 6.960233], [-1.456992, 2.543131, 9.274153], [-1.468344, 4.237218, 11.597644], [-2.933616, 5.08795, 0.004883], [-2.937736, 6.782279, 2.322822], [-2.936657, 5.086195, 4.643368], [-2.930175, 6.786627, 6.960233], [-2.936657, 5.086195, 9.277098], [-2.937736, 6.782279, 11.597644], [-4.431047, 7.60971, 0.004883], [-4.390028, 9.317348, 2.312789], [-4.399183, 7.639154, 4.646313], [-4.4207, 9.335057, 6.960233], [-4.399183, 7.639154, 9.274153], [-4.390028, 9.317348, 11.607677], [2.938521, 0.039206, 0.004883], [2.942056, 1.701948, 2.347759], [2.928954, -0.003111, 4.646313], [2.943985, 1.703062, 6.960233], [2.928954, -0.003111, 9.274153], [2.942056, 1.701948, 11.572707], [1.500311, 2.530257, 0.004883], [1.470232, 4.237218, 2.322822], [1.45888, 2.543131, 4.646313], [1.462686, 4.241592, 6.960233], [1.45888, 2.543131, 9.274153], [1.470232, 4.237218, 11.597644], [0.000944, 5.067218, 0.004883], [0.000944, 6.782219, 2.305679], [0.000944, 5.095284, 4.635455], [0.000944, 6.782219, 6.960233], [0.000944, 5.095284, 9.285011], [0.000944, 6.782219, 11.614787], [-1.48429, 7.63972, 0.004883], [-1.468447, 9.327161, 2.322822], [-1.459985, 7.625687, 4.635455], [-1.468432, 9.318439, 6.960233], [-1.459985, 7.625687, 9.285011], [-1.468447, 9.327161, 11.597644], [5.871144, 0.003273, 0.004883], [5.871144, 1.702655, 2.323387], [5.871144, 0.006784, 4.643368], [5.871144, 1.697887, 6.960233], [5.871144, 0.006784, 9.277098], [5.871144, 1.702655, 11.597079], [4.403368, 2.545637, 0.004883], [4.407212, 4.238259, 2.323387], [4.403942, 2.545968, 4.643342], [4.403083, 4.240643, 6.960233], [4.403942, 2.545968, 9.277124], [4.407212, 4.238259, 11.597079], [2.935505, 5.08795, 0.004883], [2.939624, 6.782279, 2.322822], [2.938545, 5.086195, 4.643368], [2.932063, 6.786627, 6.960233], [2.938545, 5.086195, 9.277098], [2.939624, 6.782279, 11.597644], [1.486178, 7.63972, 0.004883], [1.470336, 9.327161, 2.322822], [1.461873, 7.625687, 4.635455], [1.47032, 9.318439, 6.960233], [1.461873, 7.625687, 9.285011], [1.470336, 9.327161, 11.597644], [8.803768, 0.039206, 0.004883], [8.800232, 1.701948, 2.347759], [8.813335, -0.003111, 4.646313], [8.798303, 1.703062, 6.960233], [8.813335, -0.003111, 9.274153], [8.800232, 1.701948, 11.572707], [7.338921, 2.545637, 0.004883], [7.335076, 4.238259, 2.323387], [7.338346, 2.545968, 4.643342], [7.339205, 4.240643, 6.960233], [7.338346, 2.545968, 9.277124], [7.335076, 4.238259, 11.597079], [5.871144, 5.0879, 0.004883], [5.871144, 6.775278, 2.347759], [5.871144, 5.087237, 4.643342], [5.871144, 6.77305, 6.960233], [5.871144, 5.087237, 9.277124], [5.871144, 6.775278, 11.572707], [4.432935, 7.60971, 0.004883], [4.391916, 9.317348, 2.312789], [4.401071, 7.639154, 4.646313], [4.422588, 9.335057, 6.960233], [4.401071, 7.639154, 9.274153], [4.391916, 9.317348, 11.607677]]}}, {"cell": "clean Σ13(31-40) tilt boundary", "k_mesh": [4, 3, 2], "energy_eV": -280478.9120762817, "stress_GPa": [[-3.136, -0.0759, -0.1435], [-0.0759, -0.3206, -0.0244], [-0.1435, -0.0244, -0.8672]], "total_site_moment_bohr_magnetons": 0.0, "start_made_by": "relaxation in the learned potential PET-MAD", "start_angstrom": {"symbols": ["Ti", "Ti", "Ti", "Ti", "Ti", "Ti", "Ti", "Ti", "Ti", "Ti", "Ti", "Ti", "Ti", "Ti", "Ti", "Ti", "Ti", "Ti", "Ti", "Ti", "Ti", "Ti", "Ti", "Ti", "Ti", "Ti", "Ti", "Ti", "Ti", "Ti", "Ti", "Ti", "Ti", "Ti", "Ti", "Ti", "Ti", "Ti", "Ti", "Ti", "Ti", "Ti", "Ti", "Ti", "Ti", "Ti", "Ti", "Ti", "Ti", "Ti", "Ti", "Ti", "Ti", "Ti", "Ti", "Ti", "Ti", "Ti", "Ti", "Ti", "Ti", "Ti", "Ti", "Ti", "Ti", "Ti", "Ti", "Ti", "Ti", "Ti", "Ti", "Ti", "Ti", "Ti", "Ti", "Ti", "Ti", "Ti", "Ti", "Ti", "Ti", "Ti", "Ti", "Ti", "Ti", "Ti", "Ti", "Ti", "Ti", "Ti", "Ti", "Ti", "Ti", "Ti", "Ti", "Ti", "Ti", "Ti", "Ti", "Ti", "Ti", "Ti", "Ti", "Ti", "Ti", "Ti", "Ti", "Ti", "Ti", "Ti", "Ti", "Ti"], "cell": [[9.2738, 0.0, 0.0], [0.0, 10.582654, 0.0], [2.086605, -4.938572, 19.524311]], "positions": [[8.28454, 0.054344, 15.128377], [10.50137, 6.194177, 14.885966], [7.538523, 2.852863, 15.818952], [10.363365, -1.494287, 15.483573], [8.005874, 5.680644, 16.382661], [10.213457, 1.228113, 16.4364], [7.984972, -2.030272, 17.153544], [10.044853, 4.093215, 16.814181], [7.900077, 0.761094, 18.014877], [10.309619, -3.689929, 17.655989], [7.80404, 3.67524, 18.53224], [10.24223, -0.876169, 18.376243], [7.956606, -4.107916, 19.294708], [10.191912, 2.090138, 19.084585], [1.199149, 3.616692, 0.462917], [3.434455, 9.814746, 0.252795], [1.148831, 6.582999, 1.17126], [3.587021, 2.03159, 1.015263], [1.081442, 9.396759, 1.891513], [3.490984, 4.945736, 1.532626], [1.346208, 1.613615, 2.733321], [3.40609, 7.737102, 2.393959], [1.177604, 4.478717, 3.111103], [3.385187, 0.026186, 3.164842], [1.027696, 7.201117, 4.06393], [3.852539, 2.853967, 3.72855], [0.889691, -0.487348, 4.661536], [3.106521, 5.652486, 4.419126], [9.22433, 2.667513, 14.161333], [3.19349, -2.632634, 14.402546], [8.777668, 5.357126, 13.477312], [1.925109, 0.89383, 13.749151], [9.54044, -2.452385, 12.815077], [2.073404, 3.833525, 13.125368], [9.078475, 0.382243, 12.218897], [2.203842, 6.518549, 12.106542], [9.113709, 3.333952, 11.418415], [2.378839, -1.214925, 11.834881], [9.151986, 6.068601, 10.530876], [2.144233, 1.670867, 11.042547], [9.231581, -1.655996, 10.125378], [2.240914, 4.457767, 10.149531], [9.150147, 1.249063, 9.397972], [2.15948, 7.362826, 9.422124], [9.246828, 4.035963, 8.504955], [2.239075, -0.361771, 9.016626], [9.012222, 6.921755, 7.712621], [2.277352, 2.372878, 8.129088], [9.187219, -0.811719, 7.44096], [2.312587, 5.324586, 7.328606], [9.317657, 1.873305, 6.422135], [1.850622, 8.159215, 6.732426], [9.465952, 4.813, 5.798351], [2.613393, 0.349703, 6.07019], [8.197571, 8.339464, 5.144956], [2.166732, 3.039317, 5.38617], [3.64764, 0.054344, 15.128377], [5.86447, 6.194177, 14.885966], [2.901623, 2.852863, 15.818952], [5.726465, -1.494287, 15.483573], [3.368974, 5.680644, 16.382661], [5.576557, 1.228113, 16.4364], [3.348072, -2.030272, 17.153544], [5.407953, 4.093215, 16.814181], [3.263177, 0.761094, 18.014877], [5.672719, -3.689929, 17.655989], [3.16714, 3.67524, 18.53224], [5.60533, -0.876169, 18.376243], [3.319706, -4.107916, 19.294708], [5.555012, 2.090138, 19.084585], [5.836049, 3.616692, 0.462917], [8.071355, 9.814746, 0.252795], [5.785731, 6.582999, 1.17126], [8.223921, 2.03159, 1.015263], [5.718342, 9.396759, 1.891513], [8.127884, 4.945736, 1.532626], [5.983108, 1.613615, 2.733321], [8.04299, 7.737102, 2.393959], [5.814504, 4.478717, 3.111103], [8.022087, 0.026186, 3.164842], [5.664596, 7.201117, 4.06393], [8.489439, 2.853967, 3.72855], [5.526591, -0.487348, 4.661536], [7.743421, 5.652486, 4.419126], [4.58743, 2.667513, 14.161333], [7.83039, -2.632634, 14.402546], [4.140768, 5.357126, 13.477312], [6.562009, 0.89383, 13.749151], [4.90354, -2.452385, 12.815077], [6.710304, 3.833525, 13.125368], [4.441575, 0.382243, 12.218897], [6.840742, 6.518549, 12.106542], [4.476809, 3.333952, 11.418415], [7.015739, -1.214925, 11.834881], [4.515086, 6.068601, 10.530876], [6.781133, 1.670867, 11.042547], [4.594681, -1.655996, 10.125378], [6.877814, 4.457767, 10.149531], [4.513247, 1.249063, 9.397972], [6.79638, 7.362826, 9.422124], [4.609928, 4.035963, 8.504955], [6.875975, -0.361771, 9.016626], [4.375322, 6.921755, 7.712621], [6.914252, 2.372878, 8.129088], [4.550319, -0.811719, 7.44096], [6.949487, 5.324586, 7.328606], [4.680757, 1.873305, 6.422135], [6.487522, 8.159215, 6.732426], [4.829052, 4.813, 5.798351], [7.250293, 0.349703, 6.07019], [3.560671, 8.339464, 5.144956], [6.803632, 3.039317, 5.38617]]}, "relaxed_by_dft_angstrom": {"symbols": ["Ti", "Ti", "Ti", "Ti", "Ti", "Ti", "Ti", "Ti", "Ti", "Ti", "Ti", "Ti", "Ti", "Ti", "Ti", "Ti", "Ti", "Ti", "Ti", "Ti", "Ti", "Ti", "Ti", "Ti", "Ti", "Ti", "Ti", "Ti", "Ti", "Ti", "Ti", "Ti", "Ti", "Ti", "Ti", "Ti", "Ti", "Ti", "Ti", "Ti", "Ti", "Ti", "Ti", "Ti", "Ti", "Ti", "Ti", "Ti", "Ti", "Ti", "Ti", "Ti", "Ti", "Ti", "Ti", "Ti", "Ti", "Ti", "Ti", "Ti", "Ti", "Ti", "Ti", "Ti", "Ti", "Ti", "Ti", "Ti", "Ti", "Ti", "Ti", "Ti", "Ti", "Ti", "Ti", "Ti", "Ti", "Ti", "Ti", "Ti", "Ti", "Ti", "Ti", "Ti", "Ti", "Ti", "Ti", "Ti", "Ti", "Ti", "Ti", "Ti", "Ti", "Ti", "Ti", "Ti", "Ti", "Ti", "Ti", "Ti", "Ti", "Ti", "Ti", "Ti", "Ti", "Ti", "Ti", "Ti", "Ti", "Ti", "Ti", "Ti"], "cell": [[9.2738, 0.0, 0.0], [0.0, 10.582654, 0.0], [2.086605, -4.938572, 19.524311]], "positions": [[8.266245, -0.003844, 15.125327], [10.488684, 6.119645, 14.911225], [7.601742, 2.863128, 15.837667], [10.343627, -1.551484, 15.533203], [7.991599, 5.681297, 16.443662], [10.244124, 1.194685, 16.413109], [7.950306, -2.040427, 17.19225], [10.093816, 4.073308, 16.882448], [7.910004, 0.767075, 17.980974], [10.285554, -3.683872, 17.661337], [7.833141, 3.657098, 18.557568], [10.222191, -0.878294, 18.394464], [7.947344, -4.088056, 19.29952], [10.214422, 2.043683, 19.083473], [1.176639, 3.663147, 0.464029], [3.443718, 9.794886, 0.247982], [1.16887, 6.585124, 1.153038], [3.55792, 2.049732, 0.989935], [1.105507, 9.390702, 1.886165], [3.481057, 4.939755, 1.566528], [1.297245, 1.633522, 2.665054], [3.440755, 7.747257, 2.355253], [1.146937, 4.512145, 3.134393], [3.399462, 0.025533, 3.103841], [1.047434, 7.258314, 4.0143], [3.789319, 2.843702, 3.709835], [0.902377, -0.412815, 4.636277], [3.124816, 5.710673, 4.422176], [9.23041, 2.62554, 14.116963], [3.206888, -2.692462, 14.452464], [8.82481, 5.311663, 13.444288], [1.936064, 0.812288, 13.72427], [9.512648, -2.419723, 12.813399], [2.11737, 3.764682, 13.100728], [9.10428, 0.410212, 12.159538], [2.169004, 6.491472, 12.125931], [9.143169, 3.333716, 11.389454], [2.366476, -1.235673, 11.780823], [9.128286, 6.096689, 10.534258], [2.159727, 1.670412, 11.020416], [9.245279, -1.649528, 10.119512], [2.241889, 4.450624, 10.15898], [9.149172, 1.256206, 9.388523], [2.145783, 7.356358, 9.427991], [9.231334, 4.036418, 8.527087], [2.262776, -0.389859, 9.013244], [9.024585, 6.942502, 7.76668], [2.247892, 2.373114, 8.158049], [9.222057, -0.784643, 7.421572], [2.286781, 5.296618, 7.387965], [9.273691, 1.942148, 6.446775], [1.878413, 8.126553, 6.734103], [9.454997, 4.894541, 5.823233], [2.566251, 0.395167, 6.103214], [8.184173, 8.399292, 5.095038], [2.160651, 3.08129, 5.43054], [3.629345, -0.003844, 15.125327], [5.851784, 6.119645, 14.911225], [2.964842, 2.863128, 15.837667], [5.706727, -1.551484, 15.533203], [3.354699, 5.681297, 16.443662], [5.607224, 1.194685, 16.413109], [3.313406, -2.040427, 17.19225], [5.456916, 4.073308, 16.882448], [3.273104, 0.767075, 17.980974], [5.648654, -3.683872, 17.661337], [3.196241, 3.657098, 18.557568], [5.585291, -0.878294, 18.394464], [3.310444, -4.088056, 19.29952], [5.577522, 2.043683, 19.083473], [5.813539, 3.663147, 0.464029], [8.080618, 9.794886, 0.247982], [5.80577, 6.585124, 1.153038], [8.19482, 2.049732, 0.989935], [5.742407, 9.390702, 1.886165], [8.117957, 4.939755, 1.566528], [5.934145, 1.633522, 2.665054], [8.077655, 7.747257, 2.355253], [5.783837, 4.512145, 3.134393], [8.036362, 0.025533, 3.103841], [5.684334, 7.258314, 4.0143], [8.426219, 2.843702, 3.709835], [5.539277, -0.412815, 4.636277], [7.761716, 5.710673, 4.422176], [4.59351, 2.62554, 14.116963], [7.843788, -2.692462, 14.452464], [4.18791, 5.311663, 13.444288], [6.572964, 0.812288, 13.72427], [4.875748, -2.419723, 12.813399], [6.75427, 3.764682, 13.100728], [4.46738, 0.410212, 12.159538], [6.805904, 6.491472, 12.125931], [4.506269, 3.333716, 11.389454], [7.003376, -1.235673, 11.780823], [4.491386, 6.096689, 10.534258], [6.796627, 1.670412, 11.020416], [4.608379, -1.649528, 10.119512], [6.878789, 4.450624, 10.15898], [4.512272, 1.256206, 9.388523], [6.782683, 7.356358, 9.427991], [4.594434, 4.036418, 8.527087], [6.899676, -0.389859, 9.013244], [4.387685, 6.942502, 7.76668], [6.884792, 2.373114, 8.158049], [4.585157, -0.784643, 7.421572], [6.923681, 5.296618, 7.387965], [4.636791, 1.942148, 6.446775], [6.515313, 8.126553, 6.734103], [4.818097, 4.894541, 5.823233], [7.203151, 0.395167, 6.103214], [3.547273, 8.399292, 5.095038], [6.797551, 3.08129, 5.43054]]}}, {"cell": "Σ13(31-40) tilt boundary with one Li", "site": "in place of one Ti, 0.0 Å from site 10, 12 neighbours at 2.69–3.23 Å and the next at 3.99", "energy_from_the_grain_eV": -0.222, "k_mesh": [4, 3, 2], "energy_eV": -278178.9099550751, "stress_GPa": [[-3.0477, 0.0007, -0.1481], [0.0007, -0.2646, -0.1584], [-0.1481, -0.1584, -0.4559]], "total_site_moment_bohr_magnetons": 0.0, "start_made_by": "relaxation in the learned potential PET-MAD", "start_angstrom": {"symbols": ["Ti", "Ti", "Ti", "Ti", "Ti", "Ti", "Ti", "Ti", "Ti", "Ti", "Ti", "Ti", "Ti", "Ti", "Ti", "Ti", "Ti", "Ti", "Ti", "Ti", "Ti", "Ti", "Li", "Ti", "Ti", "Ti", "Ti", "Ti", "Ti", "Ti", "Ti", "Ti", "Ti", "Ti", "Ti", "Ti", "Ti", "Ti", "Ti", "Ti", "Ti", "Ti", "Ti", "Ti", "Ti", "Ti", "Ti", "Ti", "Ti", "Ti", "Ti", "Ti", "Ti", "Ti", "Ti", "Ti", "Ti", "Ti", "Ti", "Ti", "Ti", "Ti", "Ti", "Ti", "Ti", "Ti", "Ti", "Ti", "Ti", "Ti", "Ti", "Ti", "Ti", "Ti", "Ti", "Ti", "Ti", "Ti", "Ti", "Ti", "Ti", "Ti", "Ti", "Ti", "Ti", "Ti", "Ti", "Ti", "Ti", "Ti", "Ti", "Ti", "Ti", "Ti", "Ti", "Ti", "Ti", "Ti", "Ti", "Ti", "Ti", "Ti", "Ti", "Ti", "Ti", "Ti", "Ti", "Ti", "Ti", "Ti", "Ti", "Ti"], "cell": [[9.2738, 0.0, 0.0], [0.0, 10.582654, 0.0], [2.086605, -4.938572, 19.524311]], "positions": [[8.278178, -0.00379, 15.125856], [10.489579, 6.113318, 14.916222], [7.601165, 2.861233, 15.836743], [10.344801, -1.556178, 15.552031], [7.991928, 5.683633, 16.460266], [10.255905, 1.185932, 16.427984], [7.949999, -2.040589, 17.214934], [10.091583, 4.064355, 16.892008], [7.91177, 0.768455, 17.975572], [10.293913, -3.682464, 17.66828], [7.833073, 3.639853, 18.57086], [10.230092, -0.884304, 18.422786], [7.95065, -4.0931, 19.298174], [10.215874, 2.02564, 19.102899], [1.185992, 3.625919, 0.488879], [3.443973, 9.782543, 0.24279], [1.16414, 6.618984, 1.183478], [3.574633, 2.038003, 0.996583], [1.106465, 9.397408, 1.899671], [3.459573, 4.932258, 1.610908], [1.309894, 1.708755, 2.683351], [3.438909, 7.753925, 2.375981], [1.136533, 4.522468, 3.150473], [3.396873, 0.050182, 3.09238], [1.048022, 7.183598, 4.003425], [3.819713, 2.825086, 3.710162], [0.921482, -0.421295, 4.617736], [3.16646, 5.740053, 4.405809], [9.231678, 2.621981, 14.119731], [3.20723, -2.69648, 14.463338], [8.82107, 5.312163, 13.453082], [1.935564, 0.805759, 13.732087], [9.513101, -2.416719, 12.819792], [2.116325, 3.760235, 13.102499], [9.105862, 0.414738, 12.158353], [2.172081, 6.489913, 12.125661], [9.144332, 3.340998, 11.387248], [2.36668, -1.237905, 11.781376], [9.125962, 6.104118, 10.535123], [2.161455, 1.672219, 11.021607], [9.246416, -1.642456, 10.117459], [2.241303, 4.458043, 10.154825], [9.154882, 1.262796, 9.38691], [2.142427, 7.359462, 9.418329], [9.233417, 4.050901, 8.527285], [2.268334, -0.386043, 9.013074], [9.01904, 6.950295, 7.757859], [2.24896, 2.376973, 8.146994], [9.233158, -0.763989, 7.419536], [2.26654, 5.31751, 7.351575], [9.304984, 1.948292, 6.398453], [1.862174, 8.137554, 6.71348], [9.398855, 4.860222, 5.849315], [2.566834, 0.421074, 6.092259], [8.214054, 8.415809, 5.091305], [2.204398, 3.127283, 5.453632], [3.63477, -0.003215, 15.131857], [5.850885, 6.117201, 14.916001], [2.968781, 2.859314, 15.842841], [5.710791, -1.548715, 15.551131], [3.353582, 5.677818, 16.459472], [5.596157, 1.193956, 16.431489], [3.316966, -2.034484, 17.210102], [5.460063, 4.070639, 16.892137], [3.273148, 0.755336, 18.020824], [5.645178, -3.681288, 17.665697], [3.19625, 3.644743, 18.563251], [5.583881, -0.876175, 18.425668], [3.314961, -4.086456, 19.3334], [5.572584, 2.030082, 19.10105], [5.822115, 3.68379, 0.484461], [8.084887, 9.780293, 0.236833], [5.80063, 6.573442, 1.166694], [8.200124, 2.030595, 1.012863], [5.746262, 9.406482, 1.884577], [8.139229, 4.932188, 1.605121], [5.946054, 1.642916, 2.690031], [8.076454, 7.755072, 2.368683], [5.786114, 4.531431, 3.141851], [8.045579, 0.04442, 3.105652], [5.683757, 7.277253, 4.040036], [8.405877, 2.855042, 3.687945], [5.542521, -0.409025, 4.633638], [7.748835, 5.752393, 4.443362], [4.594099, 2.623883, 14.120333], [7.843029, -2.693748, 14.462766], [4.185224, 5.313146, 13.451087], [6.571048, 0.806714, 13.734904], [4.876445, -2.414486, 12.820375], [6.753546, 3.758839, 13.100076], [4.468207, 0.415379, 12.159442], [6.804956, 6.489924, 12.131096], [4.50308, 3.343078, 11.387716], [7.004092, -1.234608, 11.782846], [4.491688, 6.104247, 10.527212], [6.799239, 1.67383, 11.023569], [4.608615, -1.641665, 10.120264], [6.875908, 4.448968, 10.161105], [4.519294, 1.269416, 9.387108], [6.779898, 7.365214, 9.429481], [4.584062, 4.043611, 8.519569], [6.9033, -0.379769, 9.011022], [4.373706, 6.962528, 7.749793], [6.900999, 2.385078, 8.146909], [4.590248, -0.772612, 7.422402], [6.907342, 5.314469, 7.403881], [4.654959, 1.939139, 6.447538], [6.522635, 8.145614, 6.741161], [4.806525, 4.902262, 5.823512], [7.213834, 0.410205, 6.091274], [3.532635, 8.42439, 5.084126], [6.815155, 3.101788, 5.431559]]}, "relaxed_by_dft_angstrom": {"symbols": ["Ti", "Ti", "Ti", "Ti", "Ti", "Ti", "Ti", "Ti", "Ti", "Ti", "Ti", "Ti", "Ti", "Ti", "Ti", "Ti", "Ti", "Ti", "Ti", "Ti", "Ti", "Ti", "Li", "Ti", "Ti", "Ti", "Ti", "Ti", "Ti", "Ti", "Ti", "Ti", "Ti", "Ti", "Ti", "Ti", "Ti", "Ti", "Ti", "Ti", "Ti", "Ti", "Ti", "Ti", "Ti", "Ti", "Ti", "Ti", "Ti", "Ti", "Ti", "Ti", "Ti", "Ti", "Ti", "Ti", "Ti", "Ti", "Ti", "Ti", "Ti", "Ti", "Ti", "Ti", "Ti", "Ti", "Ti", "Ti", "Ti", "Ti", "Ti", "Ti", "Ti", "Ti", "Ti", "Ti", "Ti", "Ti", "Ti", "Ti", "Ti", "Ti", "Ti", "Ti", "Ti", "Ti", "Ti", "Ti", "Ti", "Ti", "Ti", "Ti", "Ti", "Ti", "Ti", "Ti", "Ti", "Ti", "Ti", "Ti", "Ti", "Ti", "Ti", "Ti", "Ti", "Ti", "Ti", "Ti", "Ti", "Ti", "Ti", "Ti"], "cell": [[9.2738, 0.0, 0.0], [0.0, 10.582654, 0.0], [2.086605, -4.938572, 19.524311]], "positions": [[8.278385, -0.006252, 15.125998], [10.495838, 6.107794, 14.913274], [7.600147, 2.853029, 15.841644], [10.341581, -1.560785, 15.54942], [7.993675, 5.675687, 16.451891], [10.256955, 1.181864, 16.436346], [7.950444, -2.045048, 17.217159], [10.092251, 4.057014, 16.888577], [7.91253, 0.764597, 17.978545], [10.293864, -3.688962, 17.661238], [7.83695, 3.640614, 18.576355], [10.229355, -0.884818, 18.412924], [7.949723, -4.100434, 19.293018], [10.205824, 2.02666, 19.109509], [1.184144, 3.609666, 0.479403], [3.440336, 9.780616, 0.244494], [1.162798, 6.623284, 1.186676], [3.589515, 2.039308, 0.985851], [1.095493, 9.388692, 1.911413], [3.441885, 4.929756, 1.615701], [1.309972, 1.698805, 2.659277], [3.44633, 7.760389, 2.382605], [1.154841, 4.496985, 3.180449], [3.400561, 0.036627, 3.08184], [1.046726, 7.175518, 3.986519], [3.815458, 2.80114, 3.72369], [0.921505, -0.400761, 4.618477], [3.212347, 5.758792, 4.416933], [9.233892, 2.620667, 14.122878], [3.210838, -2.70302, 14.471034], [8.824496, 5.311611, 13.451038], [1.934987, 0.810182, 13.733957], [9.511121, -2.415336, 12.819455], [2.119081, 3.765287, 13.103962], [9.108652, 0.419938, 12.156043], [2.169892, 6.492596, 12.124605], [9.14814, 3.346906, 11.389028], [2.366277, -1.233671, 11.780979], [9.126079, 6.112251, 10.534508], [2.164659, 1.681002, 11.016784], [9.245532, -1.637418, 10.115265], [2.242399, 4.466904, 10.144864], [9.157943, 1.274262, 9.38204], [2.14326, 7.367211, 9.413066], [9.23466, 4.064854, 8.52401], [2.266258, -0.376012, 9.010909], [9.020139, 6.953086, 7.755903], [2.254978, 2.393239, 8.136858], [9.233985, -0.754639, 7.418612], [2.265216, 5.311381, 7.343819], [9.302355, 1.975907, 6.406892], [1.853422, 8.147896, 6.70617], [9.389407, 4.868278, 5.832533], [2.577296, 0.419458, 6.085008], [8.22391, 8.427504, 5.092988], [2.205675, 3.126952, 5.413707], [3.63005, -0.011822, 15.137604], [5.853315, 6.111863, 14.916995], [2.968554, 2.856181, 15.849277], [5.711882, -1.552953, 15.547169], [3.352155, 5.669361, 16.462221], [5.595426, 1.185809, 16.438519], [3.319054, -2.034237, 17.207964], [5.463179, 4.062229, 16.89326], [3.272732, 0.752391, 18.035073], [5.645559, -3.690315, 17.660196], [3.194765, 3.64106, 18.562605], [5.592027, -0.878722, 18.418854], [3.313602, -4.092997, 19.327298], [5.575476, 2.030615, 19.104448], [5.819252, 3.689889, 0.48921], [8.084401, 9.784083, 0.240903], [5.79743, 6.557946, 1.181859], [8.181678, 2.028138, 1.00312], [5.740168, 9.406064, 1.882082], [8.145467, 4.925376, 1.609784], [5.938039, 1.638793, 2.686035], [8.049811, 7.758986, 2.36532], [5.788763, 4.526303, 3.121099], [8.039199, 0.037701, 3.101109], [5.688135, 7.297202, 4.0627], [8.377074, 2.831453, 3.698238], [5.541965, -0.403162, 4.638427], [7.746278, 5.770581, 4.447764], [4.59404, 2.619445, 14.125692], [7.844149, -2.697203, 14.464247], [4.18927, 5.311793, 13.449146], [6.570279, 0.805466, 13.737907], [4.872641, -2.415347, 12.820291], [6.755961, 3.759712, 13.107364], [4.470094, 0.41995, 12.1609], [6.802229, 6.49074, 12.133777], [4.503428, 3.346231, 11.392701], [7.004229, -1.233332, 11.783368], [4.490866, 6.109312, 10.530083], [6.801338, 1.678635, 11.02232], [4.608437, -1.635036, 10.119306], [6.878758, 4.45351, 10.163707], [4.517873, 1.275496, 9.387989], [6.776716, 7.366052, 9.430022], [4.593175, 4.053441, 8.520492], [6.900483, -0.372644, 9.010265], [4.374574, 6.957545, 7.743327], [6.901384, 2.393644, 8.146895], [4.588577, -0.779151, 7.431053], [6.908128, 5.306993, 7.403978], [4.662761, 1.935208, 6.457524], [6.528612, 8.147559, 6.753265], [4.79044, 4.891065, 5.835955], [7.222913, 0.411674, 6.08855], [3.530081, 8.442242, 5.097406], [6.80764, 3.086636, 5.414412]]}}, {"cell": "Σ13(31-40) tilt boundary with one Li", "site": "in place of one Ti, 0.1 Å from site 9, 12 neighbours at 2.68–3.23 Å and the next at 3.92", "energy_from_the_grain_eV": -0.161, "k_mesh": [4, 3, 2], "energy_eV": -278178.8506121178, "stress_GPa": [[-3.0994, -0.1077, -0.1349], [-0.1077, -0.2459, 0.0634], [-0.1349, 0.0634, -0.5004]], "total_site_moment_bohr_magnetons": 0.0, "start_made_by": "relaxation in the learned potential PET-MAD", "start_angstrom": {"symbols": ["Ti", "Ti", "Ti", "Ti", "Ti", "Ti", "Ti", "Ti", "Ti", "Ti", "Ti", "Ti", "Ti", "Ti", "Ti", "Ti", "Ti", "Ti", "Ti", "Ti", "Ti", "Ti", "Ti", "Ti", "Ti", "Ti", "Ti", "Ti", "Ti", "Ti", "Ti", "Ti", "Ti", "Ti", "Ti", "Li", "Ti", "Ti", "Ti", "Ti", "Ti", "Ti", "Ti", "Ti", "Ti", "Ti", "Ti", "Ti", "Ti", "Ti", "Ti", "Ti", "Ti", "Ti", "Ti", "Ti", "Ti", "Ti", "Ti", "Ti", "Ti", "Ti", "Ti", "Ti", "Ti", "Ti", "Ti", "Ti", "Ti", "Ti", "Ti", "Ti", "Ti", "Ti", "Ti", "Ti", "Ti", "Ti", "Ti", "Ti", "Ti", "Ti", "Ti", "Ti", "Ti", "Ti", "Ti", "Ti", "Ti", "Ti", "Ti", "Ti", "Ti", "Ti", "Ti", "Ti", "Ti", "Ti", "Ti", "Ti", "Ti", "Ti", "Ti", "Ti", "Ti", "Ti", "Ti", "Ti", "Ti", "Ti", "Ti", "Ti"], "cell": [[9.2738, 0.0, 0.0], [0.0, 10.582654, 0.0], [2.086605, -4.938572, 19.524311]], "positions": [[8.286326, -0.010705, 15.11122], [10.440781, 6.139445, 14.946535], [7.619623, 2.852284, 15.848045], [10.373913, -1.554841, 15.498119], [7.97573, 5.672051, 16.468352], [10.254646, 1.179405, 16.409707], [7.96292, -2.041597, 17.190294], [10.09281, 4.071287, 16.887693], [7.912592, 0.765777, 17.978247], [10.287473, -3.690985, 17.665232], [7.829084, 3.656021, 18.564978], [10.226797, -0.878564, 18.396394], [7.946053, -4.079706, 19.306056], [10.213635, 2.04442, 19.081589], [1.177799, 3.670158, 0.466904], [3.445483, 9.796746, 0.243325], [1.168451, 6.596099, 1.155481], [3.555136, 2.050242, 0.994391], [1.108164, 9.401173, 1.887325], [3.480905, 4.944786, 1.57156], [1.297939, 1.646551, 2.673165], [3.442719, 7.752465, 2.360713], [1.146635, 4.52683, 3.141694], [3.398985, 0.034589, 3.111536], [1.050523, 7.27558, 4.01784], [3.790789, 2.854435, 3.715291], [0.899932, -0.398259, 4.643168], [3.125576, 5.72311, 4.43291], [9.27133, 2.618959, 14.10932], [3.24928, -2.730226, 14.485006], [8.806238, 5.277871, 13.464262], [1.956615, 0.812852, 13.711285], [9.504342, -2.437233, 12.798683], [2.116859, 3.859502, 13.061495], [9.116108, 0.39406, 12.160842], [2.171282, 6.485761, 12.141082], [9.131005, 3.334791, 11.398467], [2.373831, -1.320989, 11.778306], [9.147792, 6.118272, 10.562077], [2.154532, 1.68673, 11.044094], [9.237514, -1.633469, 10.127882], [2.236205, 4.413111, 10.180384], [9.152464, 1.278287, 9.383624], [2.153216, 7.416374, 9.449805], [9.231613, 4.056777, 8.543121], [2.271576, -0.383918, 9.065909], [9.029063, 6.955965, 7.786206], [2.246442, 2.384311, 8.159896], [9.249209, -0.764391, 7.424465], [2.283063, 5.314278, 7.42175], [9.267547, 1.96333, 6.449118], [1.881119, 8.135958, 6.741712], [9.46476, 4.914542, 5.83487], [2.561239, 0.407542, 6.113237], [8.187063, 8.40806, 5.107511], [2.162664, 3.098317, 5.437548], [3.636471, -0.01998, 15.116763], [5.84762, 6.116639, 14.910384], [2.949066, 2.865026, 15.812287], [5.727531, -1.545002, 15.536348], [3.340642, 5.671612, 16.416228], [5.612159, 1.188495, 16.412415], [3.314161, -2.035492, 17.190348], [5.446304, 4.059033, 16.867824], [3.277713, 0.776831, 17.980736], [5.638555, -3.683982, 17.656085], [3.194746, 3.66039, 18.551616], [5.589466, -0.88252, 18.398853], [3.310318, -4.086135, 19.301734], [5.578734, 2.041728, 19.084387], [5.815842, 3.670101, 0.468197], [8.080878, 9.794571, 0.253262], [5.806806, 6.590356, 1.160387], [8.194496, 2.051194, 0.994684], [5.741555, 9.401002, 1.894116], [8.119219, 4.945907, 1.568659], [5.933729, 1.64482, 2.674759], [8.077366, 7.755787, 2.363137], [5.782716, 4.525015, 3.143251], [8.035997, 0.034743, 3.111999], [5.687887, 7.270336, 4.027459], [8.427552, 2.855964, 3.71093], [5.539543, -0.403777, 4.645103], [7.7693, 5.723879, 4.425306], [4.572527, 2.604225, 14.101862], [7.864855, -2.705941, 14.453914], [4.22465, 5.294272, 13.436361], [6.576833, 0.809268, 13.721167], [4.903085, -2.395997, 12.811921], [6.75246, 3.743288, 13.134193], [4.457791, 0.391937, 12.142592], [6.805674, 6.470997, 12.126219], [4.507345, 3.333489, 11.406575], [7.014613, -1.241091, 11.802668], [4.458719, 6.099955, 10.581664], [6.798599, 1.652141, 11.021284], [4.630301, -1.637141, 10.119367], [6.875545, 4.46741, 10.164744], [4.511492, 1.279216, 9.38546], [6.775659, 7.328096, 9.439799], [4.591125, 4.059019, 8.541598], [6.901313, -0.38289, 9.002678], [4.384601, 6.9519, 7.794487], [6.882215, 2.393748, 8.165819], [4.574224, -0.777685, 7.42992], [6.930871, 5.301313, 7.375923], [4.63706, 1.94971, 6.451396], [6.51554, 8.136241, 6.752521], [4.809237, 4.904925, 5.838364], [7.205191, 0.405478, 6.115194], [3.551305, 8.40908, 5.103175], [6.793939, 3.088778, 5.429385]]}, "relaxed_by_dft_angstrom": {"symbols": ["Ti", "Ti", "Ti", "Ti", "Ti", "Ti", "Ti", "Ti", "Ti", "Ti", "Ti", "Ti", "Ti", "Ti", "Ti", "Ti", "Ti", "Ti", "Ti", "Ti", "Ti", "Ti", "Ti", "Ti", "Ti", "Ti", "Ti", "Ti", "Ti", "Ti", "Ti", "Ti", "Ti", "Ti", "Ti", "Li", "Ti", "Ti", "Ti", "Ti", "Ti", "Ti", "Ti", "Ti", "Ti", "Ti", "Ti", "Ti", "Ti", "Ti", "Ti", "Ti", "Ti", "Ti", "Ti", "Ti", "Ti", "Ti", "Ti", "Ti", "Ti", "Ti", "Ti", "Ti", "Ti", "Ti", "Ti", "Ti", "Ti", "Ti", "Ti", "Ti", "Ti", "Ti", "Ti", "Ti", "Ti", "Ti", "Ti", "Ti", "Ti", "Ti", "Ti", "Ti", "Ti", "Ti", "Ti", "Ti", "Ti", "Ti", "Ti", "Ti", "Ti", "Ti", "Ti", "Ti", "Ti", "Ti", "Ti", "Ti", "Ti", "Ti", "Ti", "Ti", "Ti", "Ti", "Ti", "Ti", "Ti", "Ti", "Ti", "Ti"], "cell": [[9.2738, 0.0, 0.0], [0.0, 10.582654, 0.0], [2.086605, -4.938572, 19.524311]], "positions": [[8.282275, -0.009953, 15.119304], [10.445428, 6.125733, 14.929171], [7.627899, 2.854864, 15.857794], [10.363448, -1.58713, 15.48875], [7.975499, 5.678645, 16.471456], [10.260534, 1.167217, 16.40801], [7.957071, -2.054089, 17.180327], [10.093943, 4.066529, 16.887226], [7.912019, 0.757897, 17.982908], [10.287669, -3.69912, 17.656296], [7.829185, 3.654818, 18.56298], [10.226568, -0.887386, 18.383664], [7.946864, -4.082107, 19.304193], [10.216161, 2.042915, 19.082557], [1.177782, 3.661047, 0.457496], [3.447476, 9.793481, 0.246292], [1.168778, 6.592084, 1.155411], [3.552186, 2.045668, 0.991917], [1.112455, 9.394208, 1.885371], [3.477105, 4.936423, 1.564892], [1.294245, 1.642646, 2.663881], [3.444996, 7.744819, 2.362389], [1.142304, 4.522573, 3.140147], [3.397832, 0.030929, 3.113666], [1.05675, 7.278943, 4.024429], [3.785605, 2.85237, 3.716049], [0.89969, -0.395622, 4.645325], [3.126014, 5.722088, 4.428117], [9.282047, 2.602181, 14.110513], [3.257322, -2.728787, 14.453185], [8.793344, 5.253837, 13.49857], [1.953397, 0.796135, 13.702955], [9.443542, -2.413425, 12.789118], [2.118691, 3.877604, 13.04304], [9.1031, 0.398269, 12.161419], [2.190421, 6.515038, 12.188223], [9.109785, 3.334837, 11.397246], [2.360222, -1.29546, 11.758009], [9.167016, 6.120301, 10.589931], [2.148053, 1.692263, 11.050671], [9.216123, -1.608176, 10.116422], [2.248222, 4.419336, 10.188555], [9.149881, 1.276341, 9.379507], [2.150541, 7.425267, 9.450457], [9.222332, 4.076363, 8.558405], [2.269281, -0.374591, 9.042446], [9.042785, 6.962101, 7.788498], [2.24429, 2.407855, 8.16592], [9.233832, -0.76, 7.418056], [2.290256, 5.323721, 7.441577], [9.270294, 1.982264, 6.452902], [1.897766, 8.141745, 6.754967], [9.475321, 4.915171, 5.841449], [2.559514, 0.413772, 6.124588], [8.189838, 8.404292, 5.107097], [2.167693, 3.098912, 5.440262], [3.632526, -0.01756, 15.116904], [5.851411, 6.127576, 14.925696], [2.933313, 2.856032, 15.803559], [5.729904, -1.543576, 15.52841], [3.337399, 5.676782, 16.40093], [5.611429, 1.199091, 16.418916], [3.31638, -2.043078, 17.172774], [5.445917, 4.059828, 16.853202], [3.277713, 0.766124, 17.984858], [5.638997, -3.692317, 17.660723], [3.202036, 3.65703, 18.542181], [5.588508, -0.885401, 18.389104], [3.305064, -4.092601, 19.289869], [5.581134, 2.036889, 19.086189], [5.813103, 3.662017, 0.466188], [8.081386, 9.785685, 0.251801], [5.80694, 6.585099, 1.162972], [8.195582, 2.047482, 0.989484], [5.742401, 9.394391, 1.898682], [8.118405, 4.935864, 1.558533], [5.933189, 1.644737, 2.666941], [8.077302, 7.746421, 2.36406], [5.779072, 4.52773, 3.142861], [8.037581, 0.028203, 3.105924], [5.692409, 7.273738, 4.045582], [8.420676, 2.851243, 3.711917], [5.539757, -0.392348, 4.646455], [7.775657, 5.719097, 4.417271], [4.550754, 2.580099, 14.106017], [7.862599, -2.686832, 14.437167], [4.273681, 5.279867, 13.447146], [6.566972, 0.80791, 13.725025], [4.881439, -2.387492, 12.813651], [6.757254, 3.715667, 13.162906], [4.457259, 0.393528, 12.134832], [6.812517, 6.464059, 12.118744], [4.529288, 3.31787, 11.414055], [6.994219, -1.236785, 11.796767], [4.455157, 6.102602, 10.593233], [6.798696, 1.648911, 11.01558], [4.634894, -1.641978, 10.107519], [6.87411, 4.48232, 10.176293], [4.506758, 1.280074, 9.382856], [6.794758, 7.325086, 9.460996], [4.600658, 4.060469, 8.533583], [6.89676, -0.375995, 8.999127], [4.40379, 6.951249, 7.814054], [6.889028, 2.398796, 8.172624], [4.577553, -0.768569, 7.415221], [6.938911, 5.317416, 7.360496], [4.638682, 1.955983, 6.458379], [6.536159, 8.15113, 6.777272], [4.800597, 4.909233, 5.847339], [7.210142, 0.413851, 6.107255], [3.549901, 8.41066, 5.102178], [6.788118, 3.093539, 5.430918]]}}, {"cell": "Σ13(31-40) tilt boundary with one Li", "site": "in place of one Ti, 0.1 Å from site 15, 12 neighbours at 2.64–3.17 Å and the next at 3.95", "energy_from_the_grain_eV": -0.112, "k_mesh": [4, 3, 2], "energy_eV": -278178.80637970846, "stress_GPa": [[-2.9899, -0.0598, -0.188], [-0.0598, -0.2958, -0.0695], [-0.188, -0.0695, -0.7511]], "total_site_moment_bohr_magnetons": 0.0, "start_made_by": "relaxation in the learned potential PET-MAD", "start_angstrom": {"symbols": ["Ti", "Ti", "Ti", "Ti", "Ti", "Ti", "Ti", "Ti", "Ti", "Ti", "Ti", "Ti", "Ti", "Ti", "Ti", "Ti", "Ti", "Ti", "Ti", "Ti", "Ti", "Ti", "Ti", "Ti", "Li", "Ti", "Ti", "Ti", "Ti", "Ti", "Ti", "Ti", "Ti", "Ti", "Ti", "Ti", "Ti", "Ti", "Ti", "Ti", "Ti", "Ti", "Ti", "Ti", "Ti", "Ti", "Ti", "Ti", "Ti", "Ti", "Ti", "Ti", "Ti", "Ti", "Ti", "Ti", "Ti", "Ti", "Ti", "Ti", "Ti", "Ti", "Ti", "Ti", "Ti", "Ti", "Ti", "Ti", "Ti", "Ti", "Ti", "Ti", "Ti", "Ti", "Ti", "Ti", "Ti", "Ti", "Ti", "Ti", "Ti", "Ti", "Ti", "Ti", "Ti", "Ti", "Ti", "Ti", "Ti", "Ti", "Ti", "Ti", "Ti", "Ti", "Ti", "Ti", "Ti", "Ti", "Ti", "Ti", "Ti", "Ti", "Ti", "Ti", "Ti", "Ti", "Ti", "Ti", "Ti", "Ti", "Ti", "Ti"], "cell": [[9.2738, 0.0, 0.0], [0.0, 10.582654, 0.0], [2.086605, -4.938572, 19.524311]], "positions": [[8.272306, -0.000558, 15.127034], [10.489906, 6.117414, 14.915698], [7.603366, 2.867263, 15.842811], [10.34492, -1.551222, 15.540184], [7.992427, 5.685692, 16.450997], [10.245498, 1.193751, 16.418196], [7.94842, -2.034661, 17.200129], [10.093791, 4.073566, 16.894735], [7.908836, 0.773293, 17.984516], [10.284418, -3.681745, 17.665616], [7.828698, 3.658897, 18.566286], [10.219889, -0.879249, 18.401855], [7.946782, -4.084896, 19.309559], [10.21268, 2.04409, 19.09001], [1.17207, 3.674515, 0.487049], [3.443475, 9.799669, 0.256467], [1.158435, 6.571294, 1.174816], [3.557046, 2.053763, 0.996804], [1.102094, 9.426218, 1.900267], [3.463991, 4.953258, 1.597161], [1.30343, 1.655578, 2.669674], [3.443385, 7.755735, 2.35742], [1.122994, 4.570277, 3.151909], [3.411562, 0.049464, 3.109955], [1.053287, 7.280136, 4.037691], [3.798972, 2.868709, 3.713255], [0.922187, -0.415612, 4.6203], [3.127904, 5.728989, 4.418085], [9.229802, 2.626741, 14.122456], [3.208411, -2.690888, 14.457947], [8.823499, 5.313416, 13.449468], [1.936369, 0.810331, 13.729021], [9.51377, -2.418466, 12.815123], [2.11774, 3.760349, 13.109926], [9.106808, 0.407749, 12.159003], [2.175525, 6.491169, 12.130812], [9.14363, 3.331834, 11.397128], [2.366606, -1.234704, 11.782084], [9.131161, 6.097355, 10.534846], [2.162311, 1.67069, 11.023037], [9.250958, -1.655428, 10.114972], [2.247676, 4.450257, 10.169998], [9.157349, 1.245473, 9.38757], [2.151856, 7.352914, 9.42635], [9.234435, 4.030756, 8.55686], [2.26832, -0.385913, 9.014851], [9.035626, 6.935173, 7.75985], [2.251253, 2.377813, 8.157619], [9.239211, -0.811929, 7.397872], [2.283195, 5.279751, 7.400596], [9.284606, 1.915987, 6.448132], [1.919288, 8.123947, 6.751677], [9.409562, 4.819718, 5.879961], [2.566035, 0.398672, 6.102607], [8.171624, 8.447294, 5.045341], [2.15621, 3.100725, 5.422981], [3.634377, -0.000233, 15.129951], [5.850637, 6.120487, 14.916823], [2.970184, 2.86574, 15.851193], [5.708542, -1.546844, 15.542368], [3.355384, 5.685648, 16.45691], [5.606205, 1.197204, 16.421332], [3.313373, -2.036192, 17.201973], [5.456098, 4.077438, 16.899202], [3.269394, 0.771473, 17.994021], [5.651258, -3.677187, 17.667523], [3.194171, 3.659106, 18.582917], [5.579922, -0.871296, 18.407622], [3.312319, -4.0785, 19.307383], [5.566424, 2.043887, 19.093272], [5.807214, 3.667814, 0.471026], [8.082708, 9.797916, 0.252247], [5.797373, 6.594741, 1.154923], [8.19449, 2.045601, 0.990729], [5.746356, 9.393807, 1.900028], [8.10437, 4.935585, 1.565535], [5.943348, 1.646855, 2.675777], [8.06628, 7.744297, 2.346228], [5.785819, 4.527904, 3.150174], [8.046031, 0.032709, 3.119702], [5.688186, 7.258221, 4.013786], [8.444469, 2.865051, 3.715857], [5.548543, -0.416468, 4.646637], [7.794574, 5.704904, 4.430231], [4.594608, 2.628989, 14.124974], [7.843109, -2.689936, 14.455712], [4.187001, 5.313922, 13.449481], [6.575097, 0.813046, 13.727421], [4.876857, -2.415226, 12.817165], [6.752955, 3.76419, 13.105646], [4.468507, 0.414018, 12.16235], [6.809394, 6.495695, 12.127753], [4.506632, 3.336339, 11.395094], [7.004305, -1.233342, 11.777116], [4.498138, 6.101751, 10.529798], [6.80104, 1.670959, 11.020704], [4.614379, -1.643675, 10.122956], [6.878284, 4.451825, 10.168809], [4.521693, 1.261883, 9.387985], [6.791235, 7.360307, 9.417795], [4.594781, 4.040027, 8.531337], [6.91048, -0.386506, 9.008628], [4.388531, 6.950227, 7.75012], [6.893968, 2.387012, 8.154321], [4.594225, -0.78538, 7.424894], [6.920649, 5.29965, 7.399786], [4.64118, 1.946203, 6.448782], [6.540584, 8.129577, 6.719288], [4.812557, 4.90005, 5.820826], [7.203151, 0.394183, 6.109334], [3.551112, 8.435717, 5.096636], [6.800403, 3.088896, 5.430585]]}, "relaxed_by_dft_angstrom": {"symbols": ["Ti", "Ti", "Ti", "Ti", "Ti", "Ti", "Ti", "Ti", "Ti", "Ti", "Ti", "Ti", "Ti", "Ti", "Ti", "Ti", "Ti", "Ti", "Ti", "Ti", "Ti", "Ti", "Ti", "Ti", "Li", "Ti", "Ti", "Ti", "Ti", "Ti", "Ti", "Ti", "Ti", "Ti", "Ti", "Ti", "Ti", "Ti", "Ti", "Ti", "Ti", "Ti", "Ti", "Ti", "Ti", "Ti", "Ti", "Ti", "Ti", "Ti", "Ti", "Ti", "Ti", "Ti", "Ti", "Ti", "Ti", "Ti", "Ti", "Ti", "Ti", "Ti", "Ti", "Ti", "Ti", "Ti", "Ti", "Ti", "Ti", "Ti", "Ti", "Ti", "Ti", "Ti", "Ti", "Ti", "Ti", "Ti", "Ti", "Ti", "Ti", "Ti", "Ti", "Ti", "Ti", "Ti", "Ti", "Ti", "Ti", "Ti", "Ti", "Ti", "Ti", "Ti", "Ti", "Ti", "Ti", "Ti", "Ti", "Ti", "Ti", "Ti", "Ti", "Ti", "Ti", "Ti", "Ti", "Ti", "Ti", "Ti", "Ti", "Ti"], "cell": [[9.2738, 0.0, 0.0], [0.0, 10.582654, 0.0], [2.086605, -4.938572, 19.524311]], "positions": [[8.268105, -0.005879, 15.132628], [10.494958, 6.11037, 14.915033], [7.603406, 2.861912, 15.847116], [10.344881, -1.557712, 15.533643], [7.993659, 5.67412, 16.445368], [10.239722, 1.192996, 16.422372], [7.948009, -2.03661, 17.195097], [10.098767, 4.066788, 16.893337], [7.909999, 0.767985, 18.005169], [10.280436, -3.683826, 17.66178], [7.832667, 3.658253, 18.559087], [10.220448, -0.888391, 18.385981], [7.944221, -4.089577, 19.307948], [10.208096, 2.045628, 19.101448], [1.169185, 3.666444, 0.479598], [3.444201, 9.792893, 0.261587], [1.169156, 6.539151, 1.152281], [3.557355, 2.051245, 0.980592], [1.076408, 9.444629, 1.89971], [3.480943, 4.94202, 1.578403], [1.297357, 1.656392, 2.669849], [3.411992, 7.755849, 2.380099], [1.128236, 4.558608, 3.126188], [3.407609, 0.041281, 3.10157], [1.063413, 7.272167, 4.078233], [3.790984, 2.856497, 3.705813], [0.926437, -0.405589, 4.610025], [3.170614, 5.714127, 4.37525], [9.231876, 2.627226, 14.127133], [3.211232, -2.695459, 14.462271], [8.828886, 5.312332, 13.44509], [1.936699, 0.812436, 13.729402], [9.508247, -2.417511, 12.814976], [2.121895, 3.757983, 13.11015], [9.108032, 0.411657, 12.160078], [2.174147, 6.490569, 12.137316], [9.147451, 3.329186, 11.399894], [2.362936, -1.23148, 11.782535], [9.128726, 6.102294, 10.547409], [2.166157, 1.67097, 11.0177], [9.246757, -1.652719, 10.117372], [2.248304, 4.454403, 10.166428], [9.15987, 1.250692, 9.389215], [2.156145, 7.353721, 9.438231], [9.236767, 4.03864, 8.548899], [2.258558, -0.386698, 9.009144], [9.046064, 6.944379, 7.797538], [2.256997, 2.385248, 8.150598], [9.241847, -0.783436, 7.386562], [2.293649, 5.285315, 7.390069], [9.285671, 1.926811, 6.448764], [1.904772, 8.137545, 6.741938], [9.403526, 4.834374, 5.875745], [2.567851, 0.405806, 6.098782], [8.190328, 8.455326, 5.058204], [2.142206, 3.097149, 5.400212], [3.628223, -0.004894, 15.139523], [5.850613, 6.114081, 14.919168], [2.968872, 2.861641, 15.852519], [5.70731, -1.553177, 15.529926], [3.351409, 5.677768, 16.458118], [5.611208, 1.191056, 16.425398], [3.315993, -2.044939, 17.198459], [5.45571, 4.069443, 16.897513], [3.267228, 0.774987, 17.991034], [5.653543, -3.688017, 17.661411], [3.196305, 3.655942, 18.585406], [5.576428, -0.877869, 18.392398], [3.309747, -4.082339, 19.297743], [5.574618, 2.046092, 19.094304], [5.803686, 3.664254, 0.461817], [8.072973, 9.798542, 0.244897], [5.793441, 6.610269, 1.180347], [8.191709, 2.051044, 0.986097], [5.735273, 9.375849, 1.900961], [8.084797, 4.936309, 1.546981], [5.935798, 1.648348, 2.667345], [8.092325, 7.728856, 2.366116], [5.785681, 4.514388, 3.147925], [8.021659, 0.037143, 3.120683], [5.698716, 7.27166, 4.015278], [8.436651, 2.86407, 3.713525], [5.542635, -0.403771, 4.647751], [7.776365, 5.705576, 4.424054], [4.600109, 2.628022, 14.1322], [7.846585, -2.696084, 14.461458], [4.190347, 5.310666, 13.45046], [6.578879, 0.816575, 13.72902], [4.86721, -2.41525, 12.815442], [6.755968, 3.767247, 13.107618], [4.469098, 0.418792, 12.167883], [6.806167, 6.49967, 12.135044], [4.5092, 3.334423, 11.397478], [7.002022, -1.231944, 11.783466], [4.496686, 6.104102, 10.542975], [6.80198, 1.674402, 11.020493], [4.608244, -1.634178, 10.126778], [6.882332, 4.458056, 10.1694], [4.519812, 1.263468, 9.38565], [6.778055, 7.362896, 9.424634], [4.606415, 4.051917, 8.529291], [6.900525, -0.382514, 9.012574], [4.390731, 6.961585, 7.760386], [6.898514, 2.386805, 8.157314], [4.595544, -0.783224, 7.431069], [6.932825, 5.312229, 7.387225], [4.64592, 1.9579, 6.448271], [6.555619, 8.13433, 6.736477], [4.79623, 4.902935, 5.836131], [7.197061, 0.406335, 6.103301], [3.587975, 8.416832, 5.128487], [6.802679, 3.097648, 5.433156]]}}, {"cell": "Σ13(31-40) tilt boundary with one Li", "site": "interstitial, 8 neighbours at 2.47–2.79 Å and the next at 3.10", "energy_from_the_grain_eV": 0.551, "k_mesh": [4, 3, 2], "energy_eV": -280682.47302558995, "stress_GPa": [[-3.79, 0.1487, -0.1087], [0.1487, -1.11, -0.2804], [-0.1087, -0.2804, -1.8148]], "total_site_moment_bohr_magnetons": 0.0, "start_made_by": "relaxation in the learned potential PET-MAD", "start_angstrom": {"symbols": ["Ti", "Ti", "Ti", "Ti", "Ti", "Ti", "Ti", "Ti", "Ti", "Ti", "Ti", "Ti", "Ti", "Ti", "Ti", "Ti", "Ti", "Ti", "Ti", "Ti", "Ti", "Ti", "Ti", "Ti", "Ti", "Ti", "Ti", "Ti", "Ti", "Ti", "Ti", "Ti", "Ti", "Ti", "Ti", "Ti", "Ti", "Ti", "Ti", "Ti", "Ti", "Ti", "Ti", "Ti", "Ti", "Ti", "Ti", "Ti", "Ti", "Ti", "Ti", "Ti", "Ti", "Ti", "Ti", "Ti", "Ti", "Ti", "Ti", "Ti", "Ti", "Ti", "Ti", "Ti", "Ti", "Ti", "Ti", "Ti", "Ti", "Ti", "Ti", "Ti", "Ti", "Ti", "Ti", "Ti", "Ti", "Ti", "Ti", "Ti", "Ti", "Ti", "Ti", "Ti", "Ti", "Ti", "Ti", "Ti", "Ti", "Ti", "Ti", "Ti", "Ti", "Ti", "Ti", "Ti", "Ti", "Ti", "Ti", "Ti", "Ti", "Ti", "Ti", "Ti", "Ti", "Ti", "Ti", "Ti", "Ti", "Ti", "Ti", "Ti", "Li"], "cell": [[9.2738, 0.0, 0.0], [0.0, 10.582654, 0.0], [2.086605, -4.938572, 19.524311]], "positions": [[8.286918, -0.012947, 15.083066], [10.380574, 6.126216, 14.955943], [7.723686, 2.654275, 16.123422], [10.305557, -1.532984, 15.547795], [7.962185, 5.786502, 16.712237], [10.247521, 1.2268, 16.392781], [7.893944, -2.024807, 17.199202], [10.093067, 4.106793, 16.953628], [7.87477, 0.696015, 18.009185], [10.277324, -3.620361, 17.695112], [7.825203, 3.660799, 18.712966], [10.204135, -0.860943, 18.404201], [7.941901, -4.064009, 19.391511], [10.16673, 2.057911, 19.082654], [1.160697, 3.671427, 0.456738], [3.428107, 9.826896, 0.334953], [1.140716, 6.593815, 1.1728], [3.527612, 2.068357, 1.076815], [1.089828, 9.408576, 1.922933], [3.454649, 4.960316, 1.592786], [1.27677, 1.634603, 2.710122], [3.423596, 7.767448, 2.384412], [1.134834, 4.501729, 3.134102], [3.385159, 0.038002, 3.168114], [1.031996, 7.260275, 4.018792], [3.77436, 2.855119, 3.742606], [0.887218, -0.419589, 4.654033], [3.113339, 5.717756, 4.419073], [9.177301, 2.771394, 14.153258], [3.081193, -2.590502, 14.430071], [8.934817, 5.356522, 13.133371], [1.904783, 0.908244, 13.691631], [9.471931, -2.378178, 12.825749], [2.154733, 3.827393, 13.134794], [9.078941, 0.47186, 12.124016], [2.179012, 6.542685, 12.146188], [9.231029, 3.240809, 11.291642], [2.327546, -1.185682, 11.798644], [9.094929, 6.120993, 10.497146], [2.187982, 1.645098, 10.981026], [9.21698, -1.624853, 10.133777], [2.220253, 4.518947, 10.137386], [9.156294, 1.240754, 9.327635], [2.141486, 7.378247, 9.441743], [9.233963, 4.039294, 8.460271], [2.251549, -0.400565, 8.989642], [9.005658, 6.945406, 7.771828], [2.237035, 2.400158, 8.165359], [9.205621, -0.80575, 7.41565], [2.269832, 5.325999, 7.368801], [9.265544, 1.932345, 6.425467], [1.853193, 8.125872, 6.733026], [9.441857, 4.913176, 5.806869], [2.5371, 0.399258, 6.141106], [8.161797, 8.398908, 5.08764], [2.15012, 3.096279, 5.450792], [3.571503, 0.085519, 15.141516], [6.632231, 4.687695, 14.760979], [2.995272, 2.979154, 15.837832], [5.741951, -1.216504, 15.471831], [3.254455, 5.7169, 16.536332], [5.503428, 1.357306, 16.463708], [3.298689, -2.000627, 17.173999], [5.458303, 4.176482, 17.135225], [3.235818, 0.799532, 18.009955], [5.644325, -3.605308, 17.883606], [3.173681, 3.65259, 18.592576], [5.536766, -0.819013, 18.402328], [3.296117, -4.065143, 19.312227], [5.562329, 2.069783, 19.130965], [5.770038, 3.652533, 0.472224], [8.082139, 9.821974, 0.260919], [5.785374, 6.55209, 1.205195], [8.183229, 2.077702, 1.031816], [5.738985, 9.393189, 1.953124], [8.100268, 4.95111, 1.561858], [5.91926, 1.637454, 2.720117], [8.056991, 7.762471, 2.351265], [5.772905, 4.489445, 3.139218], [8.029622, 0.047537, 3.129066], [5.664076, 7.238574, 4.039164], [8.414898, 2.857212, 3.71834], [5.531994, -0.42948, 4.659955], [7.759134, 5.721806, 4.395587], [4.605564, 2.662293, 14.042502], [7.76991, -2.795628, 14.516087], [4.289922, 5.363439, 13.537453], [6.615891, 0.969518, 13.710219], [4.79841, -2.355733, 12.836311], [6.831355, 3.6578, 12.588152], [4.46337, 0.448608, 12.193099], [6.739248, 6.506852, 12.165737], [4.438219, 3.367403, 11.315421], [6.975855, -1.220446, 11.872434], [4.500149, 6.098334, 10.573276], [6.780682, 1.619598, 10.891672], [4.601319, -1.600726, 10.170925], [6.900982, 4.455148, 10.039629], [4.498411, 1.244015, 9.331775], [6.74936, 7.375255, 9.427161], [4.571282, 4.051126, 8.506868], [6.885964, -0.405258, 8.991781], [4.376978, 6.933876, 7.78234], [6.87231, 2.375634, 8.111383], [4.577159, -0.81722, 7.434294], [6.91254, 5.310831, 7.345722], [4.622786, 1.923197, 6.43145], [6.497103, 8.12058, 6.728561], [4.792983, 4.887346, 5.827681], [7.182103, 0.394483, 6.11295], [3.532565, 8.390238, 5.116492], [6.788605, 3.083217, 5.427272], [5.444783, -3.653523, 15.406572]]}, "relaxed_by_dft_angstrom": {"symbols": ["Ti", "Ti", "Ti", "Ti", "Ti", "Ti", "Ti", "Ti", "Ti", "Ti", "Ti", "Ti", "Ti", "Ti", "Ti", "Ti", "Ti", "Ti", "Ti", "Ti", "Ti", "Ti", "Ti", "Ti", "Ti", "Ti", "Ti", "Ti", "Ti", "Ti", "Ti", "Ti", "Ti", "Ti", "Ti", "Ti", "Ti", "Ti", "Ti", "Ti", "Ti", "Ti", "Ti", "Ti", "Ti", "Ti", "Ti", "Ti", "Ti", "Ti", "Ti", "Ti", "Ti", "Ti", "Ti", "Ti", "Ti", "Ti", "Ti", "Ti", "Ti", "Ti", "Ti", "Ti", "Ti", "Ti", "Ti", "Ti", "Ti", "Ti", "Ti", "Ti", "Ti", "Ti", "Ti", "Ti", "Ti", "Ti", "Ti", "Ti", "Ti", "Ti", "Ti", "Ti", "Ti", "Ti", "Ti", "Ti", "Ti", "Ti", "Ti", "Ti", "Ti", "Ti", "Ti", "Ti", "Ti", "Ti", "Ti", "Ti", "Ti", "Ti", "Ti", "Ti", "Ti", "Ti", "Ti", "Ti", "Ti", "Ti", "Ti", "Ti", "Li"], "cell": [[9.2738, 0.0, 0.0], [0.0, 10.582654, 0.0], [2.086605, -4.938572, 19.524311]], "positions": [[8.284121, 0.05857, 15.123278], [10.488316, 6.176449, 14.985405], [7.697701, 2.77572, 16.01458], [10.30592, -1.521482, 15.538094], [7.963584, 5.734577, 16.520824], [10.24468, 1.268642, 16.408595], [7.900369, -1.996789, 17.210539], [10.086085, 4.135814, 16.940989], [7.874737, 0.773313, 18.006322], [10.264529, -3.62962, 17.703861], [7.857721, 3.699602, 18.684157], [10.205371, -0.832001, 18.387178], [7.926605, -4.06319, 19.339184], [10.177205, 2.070749, 19.10578], [1.147161, 3.689453, 0.468636], [3.40992, 9.848697, 0.349548], [1.143691, 6.611881, 1.195937], [3.546567, 2.105354, 1.032524], [1.073341, 9.408546, 1.946277], [3.443838, 4.977878, 1.582839], [1.272667, 1.639553, 2.661847], [3.423739, 7.797703, 2.408589], [1.13508, 4.508487, 3.149421], [3.384677, 0.067909, 3.158669], [1.043016, 7.256957, 4.046148], [3.767711, 2.867141, 3.71487], [0.907629, -0.413259, 4.645865], [3.147247, 5.71609, 4.394868], [9.225313, 2.674278, 14.123778], [3.057347, -2.537797, 14.383462], [8.824396, 5.322217, 13.450107], [1.922816, 0.872782, 13.682009], [9.453428, -2.436826, 12.81701], [2.106427, 3.789515, 13.103249], [9.069758, 0.415295, 12.117628], [2.180185, 6.487149, 12.126851], [9.229207, 3.252107, 11.286904], [2.321526, -1.214059, 11.755621], [9.095026, 6.041881, 10.612477], [2.191931, 1.616027, 10.98125], [9.221492, -1.658939, 10.132342], [2.239401, 4.504461, 10.089496], [9.165951, 1.237451, 9.327785], [2.143553, 7.343978, 9.468119], [9.259765, 4.034353, 8.454221], [2.255558, -0.417095, 8.97745], [9.040125, 6.915479, 7.844041], [2.262797, 2.380672, 8.149705], [9.203372, -0.81581, 7.410675], [2.307704, 5.324012, 7.324144], [9.282394, 1.920489, 6.410269], [1.882122, 8.120247, 6.765576], [9.436675, 4.914312, 5.827156], [2.548536, 0.388467, 6.135361], [8.19127, 8.378892, 5.118089], [2.146388, 3.072423, 5.42771], [3.553808, 0.129891, 15.192481], [6.317048, 4.731957, 14.707016], [2.999835, 2.980029, 15.838355], [5.741664, -1.174822, 15.496073], [3.297127, 5.732766, 16.559468], [5.52885, 1.386011, 16.451893], [3.283991, -2.02244, 17.166114], [5.44839, 4.159476, 17.151142], [3.247976, 0.827618, 18.017801], [5.653397, -3.604732, 17.760015], [3.163364, 3.66632, 18.620356], [5.534388, -0.795812, 18.411653], [3.298858, -4.04231, 19.319557], [5.57257, 2.105382, 19.154573], [5.779024, 3.699572, 0.471494], [8.08004, 9.856241, 0.305342], [5.786205, 6.591599, 1.217512], [8.173723, 2.096743, 1.007354], [5.725245, 9.423628, 1.938206], [8.094672, 4.963864, 1.568546], [5.916604, 1.652024, 2.688278], [8.050488, 7.788554, 2.377775], [5.769637, 4.507532, 3.14592], [8.022655, 0.067111, 3.152932], [5.682918, 7.269206, 4.067644], [8.419927, 2.867567, 3.709555], [5.541649, -0.419783, 4.64551], [7.781019, 5.718531, 4.383494], [4.572053, 2.576069, 13.974504], [7.754886, -2.689251, 14.520836], [4.08904, 5.303255, 13.567263], [6.63467, 0.922254, 13.710218], [4.783694, -2.428438, 12.831459], [6.866416, 3.624018, 12.620518], [4.461371, 0.389083, 12.194171], [6.762812, 6.434533, 12.271426], [4.421787, 3.367425, 11.319059], [6.959316, -1.291853, 11.85106], [4.529756, 6.077945, 10.583358], [6.78586, 1.605625, 10.909679], [4.593454, -1.63283, 10.135699], [6.91317, 4.390506, 10.038926], [4.508554, 1.238676, 9.335218], [6.790848, 7.346867, 9.488559], [4.599084, 4.047123, 8.488482], [6.899573, -0.429209, 9.017623], [4.40557, 6.943137, 7.823212], [6.892471, 2.354081, 8.088727], [4.59164, -0.793122, 7.417758], [6.934234, 5.319074, 7.347926], [4.631214, 1.947095, 6.39748], [6.539696, 8.121527, 6.778604], [4.811023, 4.910569, 5.831889], [7.184936, 0.38106, 6.119389], [3.548211, 8.37807, 5.139883], [6.798849, 3.073376, 5.411656], [5.397515, -3.626756, 15.274701]]}}, {"cell": "clean (10-11) twin boundary", "k_mesh": [4, 6, 1], "energy_eV": -210366.14538684112, "stress_GPa": [[1.9174, 0.0083, -0.1148], [0.0083, -0.379, 0.297], [-0.1148, 0.297, -0.4918]], "total_site_moment_bohr_magnetons": 0.0, "start_made_by": "relaxation in the learned potential PET-MAD", "start_angstrom": {"symbols": ["Ti", "Ti", "Ti", "Ti", "Ti", "Ti", "Ti", "Ti", "Ti", "Ti", "Ti", "Ti", "Ti", "Ti", "Ti", "Ti", "Ti", "Ti", "Ti", "Ti", "Ti", "Ti", "Ti", "Ti", "Ti", "Ti", "Ti", "Ti", "Ti", "Ti", "Ti", "Ti", "Ti", "Ti", "Ti", "Ti", "Ti", "Ti", "Ti", "Ti", "Ti", "Ti", "Ti", "Ti", "Ti", "Ti", "Ti", "Ti", "Ti", "Ti", "Ti", "Ti", "Ti", "Ti", "Ti", "Ti", "Ti", "Ti", "Ti", "Ti", "Ti", "Ti", "Ti", "Ti", "Ti", "Ti", "Ti", "Ti", "Ti", "Ti", "Ti", "Ti", "Ti", "Ti", "Ti", "Ti", "Ti", "Ti", "Ti", "Ti", "Ti", "Ti", "Ti", "Ti"], "cell": [[8.8053, -0.0, 0.0], [-1.46755, 5.287906, 0.0], [-0.073378, 0.969449, 31.313173]], "positions": [[3.486124, 5.436102, 23.640529], [3.490704, 1.723911, 25.576501], [2.013436, 4.234139, 25.853377], [0.542851, 2.951038, 27.968863], [3.483304, 5.728514, 27.950425], [2.016021, 4.259084, 30.094539], [0.551189, 1.717879, 30.318815], [3.560421, 4.540173, 1.024664], [2.095589, 1.998968, 1.24894], [0.628306, 0.529538, 3.393053], [3.568759, 3.307015, 3.374616], [2.098174, 2.023913, 5.490102], [3.556006, 4.534141, 5.766978], [0.625486, 0.82195, 7.702949], [2.029194, 2.969499, 23.308551], [0.556047, 1.35005, 21.420337], [3.504996, 4.187497, 21.060325], [2.030999, 2.549173, 19.199311], [2.048123, 5.394744, 18.825165], [3.50841, 3.748591, 16.974285], [2.059592, 1.309107, 16.595718], [2.052018, 4.948945, 14.74776], [0.6032, 2.509461, 14.369194], [2.063487, 0.863308, 12.518314], [2.080611, 3.708879, 12.144168], [0.606614, 2.070555, 10.283154], [3.555563, 4.908002, 9.923141], [2.082416, 3.288553, 8.034928], [6.421224, 5.436102, 23.640529], [6.425804, 1.723911, 25.576501], [4.948536, 4.234139, 25.853377], [3.477951, 2.951038, 27.968863], [6.418404, 5.728514, 27.950425], [4.951121, 4.259084, 30.094539], [3.486289, 1.717879, 30.318815], [6.495521, 4.540173, 1.024664], [5.030689, 1.998968, 1.24894], [3.563406, 0.529538, 3.393053], [6.503859, 3.307015, 3.374616], [5.033274, 2.023913, 5.490102], [6.491106, 4.534141, 5.766978], [3.560586, 0.82195, 7.702949], [4.964294, 2.969499, 23.308551], [3.491147, 1.35005, 21.420337], [6.440096, 4.187497, 21.060325], [4.966099, 2.549173, 19.199311], [4.983223, 5.394744, 18.825165], [6.44351, 3.748591, 16.974285], [4.994692, 1.309107, 16.595718], [4.987118, 4.948945, 14.74776], [3.5383, 2.509461, 14.369194], [4.998587, 0.863308, 12.518314], [5.015711, 3.708879, 12.144168], [3.541714, 2.070555, 10.283154], [6.490663, 4.908002, 9.923141], [5.017516, 3.288553, 8.034928], [0.551024, 5.436102, 23.640529], [0.555604, 1.723911, 25.576501], [-0.921664, 4.234139, 25.853377], [6.413051, 2.951038, 27.968863], [0.548204, 5.728514, 27.950425], [-0.919079, 4.259084, 30.094539], [6.421389, 1.717879, 30.318815], [0.625321, 4.540173, 1.024664], [7.965789, 1.998968, 1.24894], [6.498506, 0.529538, 3.393053], [0.633659, 3.307015, 3.374616], [7.968374, 2.023913, 5.490102], [0.620906, 4.534141, 5.766978], [6.495686, 0.82195, 7.702949], [7.899394, 2.969499, 23.308551], [6.426247, 1.35005, 21.420337], [0.569896, 4.187497, 21.060325], [7.901199, 2.549173, 19.199311], [-0.886977, 5.394744, 18.825165], [0.57331, 3.748591, 16.974285], [7.929792, 1.309107, 16.595718], [-0.883082, 4.948945, 14.74776], [6.4734, 2.509461, 14.369194], [7.933687, 0.863308, 12.518314], [-0.854489, 3.708879, 12.144168], [6.476814, 2.070555, 10.283154], [0.620463, 4.908002, 9.923141], [-0.852684, 3.288553, 8.034928]]}, "relaxed_by_dft_angstrom": {"symbols": ["Ti", "Ti", "Ti", "Ti", "Ti", "Ti", "Ti", "Ti", "Ti", "Ti", "Ti", "Ti", "Ti", "Ti", "Ti", "Ti", "Ti", "Ti", "Ti", "Ti", "Ti", "Ti", "Ti", "Ti", "Ti", "Ti", "Ti", "Ti", "Ti", "Ti", "Ti", "Ti", "Ti", "Ti", "Ti", "Ti", "Ti", "Ti", "Ti", "Ti", "Ti", "Ti", "Ti", "Ti", "Ti", "Ti", "Ti", "Ti", "Ti", "Ti", "Ti", "Ti", "Ti", "Ti", "Ti", "Ti", "Ti", "Ti", "Ti", "Ti", "Ti", "Ti", "Ti", "Ti", "Ti", "Ti", "Ti", "Ti", "Ti", "Ti", "Ti", "Ti", "Ti", "Ti", "Ti", "Ti", "Ti", "Ti", "Ti", "Ti", "Ti", "Ti", "Ti", "Ti"], "cell": [[8.8053, 0.0, 0.0], [-1.46755, 5.287906, 0.0], [-0.073378, 0.969449, 31.313173]], "positions": [[3.495286, 5.414456, 23.63594], [3.494652, 1.707471, 25.536297], [2.023453, 4.215751, 25.852533], [0.554068, 2.956346, 27.962268], [3.489871, 5.748814, 27.931642], [2.02027, 4.261156, 30.074581], [0.552258, 1.728696, 30.354635], [3.559352, 4.529356, 0.988843], [2.09134, 1.996896, 1.268897], [0.621739, 0.509238, 3.411836], [3.557542, 3.301706, 3.381211], [2.088157, 2.042301, 5.490946], [3.552058, 4.550581, 5.807181], [0.616324, 0.843596, 7.707539], [2.031868, 2.946477, 23.2965], [0.565775, 1.336462, 21.414758], [3.506016, 4.17412, 21.056302], [2.039961, 2.541914, 19.194436], [2.046486, 5.387071, 18.822816], [3.515363, 3.746804, 16.9704], [2.055124, 1.305577, 16.597514], [2.056486, 4.952475, 14.745965], [0.596247, 2.511248, 14.373079], [2.065124, 0.870981, 12.520663], [2.071649, 3.716138, 12.149042], [0.605594, 2.083932, 10.287177], [3.545835, 4.92159, 9.92872], [2.079742, 3.311575, 8.046978], [6.430386, 5.414456, 23.63594], [6.429752, 1.707471, 25.536297], [4.958553, 4.215751, 25.852533], [3.489168, 2.956346, 27.962268], [6.424971, 5.748814, 27.931642], [4.95537, 4.261156, 30.074581], [3.487358, 1.728696, 30.354635], [6.494452, 4.529356, 0.988843], [5.02644, 1.996896, 1.268897], [3.556839, 0.509238, 3.411836], [6.492642, 3.301706, 3.381211], [5.023257, 2.042301, 5.490946], [6.487158, 4.550581, 5.807181], [3.551424, 0.843596, 7.707539], [4.966968, 2.946477, 23.2965], [3.500875, 1.336462, 21.414758], [6.441116, 4.17412, 21.056302], [4.975061, 2.541914, 19.194436], [4.981586, 5.387071, 18.822816], [6.450463, 3.746804, 16.9704], [4.990224, 1.305577, 16.597514], [4.991586, 4.952475, 14.745965], [3.531347, 2.511248, 14.373079], [5.000224, 0.870981, 12.520663], [5.006749, 3.716138, 12.149042], [3.540694, 2.083932, 10.287177], [6.480935, 4.92159, 9.92872], [5.014842, 3.311575, 8.046978], [0.560186, 5.414456, 23.63594], [0.559552, 1.707471, 25.536297], [-0.911647, 4.215751, 25.852533], [6.424268, 2.956346, 27.962268], [0.554771, 5.748814, 27.931642], [-0.91483, 4.261156, 30.074581], [6.422458, 1.728696, 30.354635], [0.624252, 4.529356, 0.988843], [7.96154, 1.996896, 1.268897], [6.491939, 0.509238, 3.411836], [0.622442, 3.301706, 3.381211], [7.958357, 2.042301, 5.490946], [0.616958, 4.550581, 5.807181], [6.486524, 0.843596, 7.707539], [7.902068, 2.946477, 23.2965], [6.435975, 1.336462, 21.414758], [0.570916, 4.17412, 21.056302], [7.910161, 2.541914, 19.194436], [-0.888614, 5.387071, 18.822816], [0.580263, 3.746804, 16.9704], [7.925324, 1.305577, 16.597514], [-0.878614, 4.952475, 14.745965], [6.466447, 2.511248, 14.373079], [7.935324, 0.870981, 12.520663], [-0.863451, 3.716138, 12.149042], [6.475794, 2.083932, 10.287177], [0.610735, 4.92159, 9.92872], [-0.855358, 3.311575, 8.046978]]}}, {"cell": "(10-11) twin boundary with one Li", "site": "in place of one Ti, 0.0 Å from site 2, with like sites only 2.94 Å apart, 11 neighbours at 2.62–2.99 Å and the next at 3.96", "energy_from_the_grain_eV": -0.193, "k_mesh": [4, 6, 1], "energy_eV": -208066.11525405763, "stress_GPa": [[1.7598, 0.0392, -0.1132], [0.0392, -0.0648, 0.2984], [-0.1132, 0.2984, -0.0468]], "total_site_moment_bohr_magnetons": 0.0, "start_made_by": "relaxation in the learned potential PET-MAD", "start_angstrom": {"symbols": ["Ti", "Ti", "Ti", "Ti", "Ti", "Ti", "Ti", "Ti", "Ti", "Ti", "Ti", "Ti", "Ti", "Ti", "Ti", "Ti", "Ti", "Ti", "Ti", "Ti", "Ti", "Ti", "Ti", "Ti", "Ti", "Ti", "Ti", "Ti", "Ti", "Ti", "Ti", "Ti", "Ti", "Ti", "Ti", "Ti", "Ti", "Ti", "Ti", "Ti", "Ti", "Ti", "Ti", "Ti", "Ti", "Ti", "Ti", "Ti", "Ti", "Ti", "Ti", "Ti", "Ti", "Ti", "Ti", "Ti", "Ti", "Ti", "Ti", "Ti", "Ti", "Ti", "Ti", "Ti", "Ti", "Ti", "Li", "Ti", "Ti", "Ti", "Ti", "Ti", "Ti", "Ti", "Ti", "Ti", "Ti", "Ti", "Ti", "Ti", "Ti", "Ti", "Ti", "Ti"], "cell": [[8.8053, 0.0, 0.0], [-1.46755, 5.287906, 0.0], [-0.073378, 0.969449, 31.313173]], "positions": [[3.498013, 5.42081, 23.645999], [3.501145, 1.709111, 25.555356], [2.028637, 4.218436, 25.868424], [0.554784, 2.959765, 27.988964], [3.49355, 5.748651, 27.963395], [2.019613, 4.259166, 30.110631], [0.560616, 1.739, 30.401052], [3.554245, 4.529081, 0.981362], [2.128001, 1.953798, 1.326046], [0.596136, 0.515225, 3.422875], [3.507493, 3.289576, 3.387242], [2.124579, 2.004266, 5.447801], [3.543716, 4.551743, 5.829713], [0.62349, 0.854642, 7.674417], [2.033833, 2.950635, 23.310869], [0.569273, 1.343406, 21.422364], [3.507933, 4.179086, 21.065507], [2.042911, 2.54945, 19.197525], [2.048559, 5.392836, 18.82815], [3.51683, 3.754463, 16.969767], [2.05615, 1.311207, 16.598357], [2.058239, 4.959658, 14.741854], [0.597331, 2.517217, 14.372365], [2.064471, 0.877729, 12.513837], [2.072052, 3.722504, 12.141729], [0.607197, 2.089847, 10.270806], [3.545658, 4.923911, 9.913202], [2.077015, 3.312796, 8.026237], [6.434263, 5.419605, 23.648393], [6.43115, 1.711249, 25.549691], [4.959543, 4.222707, 25.869852], [3.486034, 2.957618, 27.979425], [6.434231, 5.751982, 27.956098], [4.964283, 4.2438, 30.086759], [3.478075, 1.725162, 30.389545], [6.507838, 4.534365, 1.008643], [5.033212, 2.008598, 1.318517], [3.568444, 0.485306, 3.424108], [6.57046, 3.279277, 3.386954], [5.029869, 2.055658, 5.456796], [6.500602, 4.555923, 5.802892], [3.542822, 0.843577, 7.687761], [4.968968, 2.951167, 23.310276], [3.503198, 1.343446, 21.422617], [6.44328, 4.179923, 21.066163], [4.977766, 2.549332, 19.198011], [4.983044, 5.393277, 18.828119], [6.452882, 3.753149, 16.969188], [4.990984, 1.311979, 16.598531], [4.992875, 4.958399, 14.741333], [3.532624, 2.516988, 14.369475], [5.001068, 0.876271, 12.512028], [5.006791, 3.722825, 12.140146], [3.540214, 2.086603, 10.27856], [6.484786, 4.926975, 9.91648], [5.020895, 3.301089, 8.045112], [0.562567, 5.421038, 23.649613], [0.561595, 1.709924, 25.561007], [-0.90855, 4.218356, 25.866455], [6.42773, 2.95991, 27.974955], [0.559818, 5.749941, 27.949152], [-0.910363, 4.267717, 30.105477], [6.433643, 1.725898, 30.371318], [0.622689, 4.515771, 1.019139], [7.918881, 1.99077, 1.287893], [6.510882, 0.447476, 3.42575], [0.620237, 3.281715, 3.38945], [7.918228, 2.041099, 5.48491], [0.616009, 4.539337, 5.785589], [6.49261, 0.845269, 7.703074], [7.906424, 2.95059, 23.309491], [6.438398, 1.343383, 21.422842], [0.573472, 4.179521, 21.066676], [7.912387, 2.548684, 19.198808], [-0.887044, 5.392573, 18.828675], [0.582168, 3.753896, 16.971368], [7.926652, 1.311051, 16.599261], [-0.87772, 4.95957, 14.74208], [6.467719, 2.51625, 14.368612], [7.939498, 0.876391, 12.513025], [-0.860129, 3.720602, 12.142865], [6.478282, 2.087283, 10.281052], [0.610974, 4.927153, 9.919553], [-0.85423, 3.318421, 8.032567]]}, "relaxed_by_dft_angstrom": {"symbols": ["Ti", "Ti", "Ti", "Ti", "Ti", "Ti", "Ti", "Ti", "Ti", "Ti", "Ti", "Ti", "Ti", "Ti", "Ti", "Ti", "Ti", "Ti", "Ti", "Ti", "Ti", "Ti", "Ti", "Ti", "Ti", "Ti", "Ti", "Ti", "Ti", "Ti", "Ti", "Ti", "Ti", "Ti", "Ti", "Ti", "Ti", "Ti", "Ti", "Ti", "Ti", "Ti", "Ti", "Ti", "Ti", "Ti", "Ti", "Ti", "Ti", "Ti", "Ti", "Ti", "Ti", "Ti", "Ti", "Ti", "Ti", "Ti", "Ti", "Ti", "Ti", "Ti", "Ti", "Ti", "Ti", "Ti", "Li", "Ti", "Ti", "Ti", "Ti", "Ti", "Ti", "Ti", "Ti", "Ti", "Ti", "Ti", "Ti", "Ti", "Ti", "Ti", "Ti", "Ti"], "cell": [[8.8053, 0.0, 0.0], [-1.46755, 5.287906, 0.0], [-0.073378, 0.969449, 31.313173]], "positions": [[3.50008, 5.413255, 23.649053], [3.502816, 1.707725, 25.557456], [2.032842, 4.215551, 25.873219], [0.562754, 2.946325, 27.994308], [3.493192, 5.746331, 27.977843], [2.015562, 4.254868, 30.114857], [0.56767, 1.733995, 30.401928], [3.559395, 4.533889, 0.977553], [2.133962, 1.94162, 1.324935], [0.595897, 0.650092, 3.41537], [3.523625, 3.295734, 3.385089], [2.133866, 1.993386, 5.444307], [3.543081, 4.569583, 5.828316], [0.628676, 0.866205, 7.668934], [2.037141, 2.942912, 23.312894], [0.571814, 1.33516, 21.423166], [3.512078, 4.172185, 21.066852], [2.045281, 2.543415, 19.198717], [2.050464, 5.38707, 18.83046], [3.519017, 3.751081, 16.969412], [2.057122, 1.308871, 16.598043], [2.058767, 4.959282, 14.740022], [0.594931, 2.516274, 14.3726], [2.063333, 0.883621, 12.511528], [2.064966, 3.724968, 12.138674], [0.60513, 2.087701, 10.266981], [3.545986, 4.934602, 9.899741], [2.071297, 3.324163, 8.021386], [6.439083, 5.413846, 23.652381], [6.433708, 1.707214, 25.55266], [4.962289, 4.215989, 25.876521], [3.487234, 2.950935, 27.983978], [6.426308, 5.746783, 27.967747], [4.964427, 4.233813, 30.096492], [3.467529, 1.71944, 30.387847], [6.502774, 4.522958, 0.995213], [5.039106, 2.00404, 1.327588], [3.575991, 0.514198, 3.417849], [6.575608, 3.286535, 3.385798], [5.032133, 2.065193, 5.441212], [6.494206, 4.55352, 5.813004], [3.520735, 0.844747, 7.684166], [4.972832, 2.945515, 23.314737], [3.507408, 1.336091, 21.4252], [6.446675, 4.171761, 21.068659], [4.981116, 2.543005, 19.198801], [4.9867, 5.386951, 18.829838], [6.454521, 3.750167, 16.967656], [4.991471, 1.308504, 16.599961], [4.992453, 4.960258, 14.73983], [3.533336, 2.517095, 14.368758], [4.997765, 0.876747, 12.504982], [5.002926, 3.722583, 12.14109], [3.532716, 2.096548, 10.27222], [6.470205, 4.931144, 9.909864], [5.01558, 3.297643, 8.035233], [0.565537, 5.41403, 23.654166], [0.565163, 1.709199, 25.563325], [-0.907684, 4.216726, 25.875956], [6.431304, 2.953526, 27.978552], [0.561427, 5.739444, 27.954313], [-0.909445, 4.263064, 30.097117], [6.432312, 1.717578, 30.365458], [0.621724, 4.49059, 1.040041], [7.909252, 1.977291, 1.289158], [6.504781, 0.448326, 3.418291], [0.615358, 3.341041, 3.391603], [7.899159, 2.031471, 5.484748], [0.606775, 4.519553, 5.770557], [6.49521, 0.842176, 7.70808], [7.910382, 2.943987, 23.313816], [6.442147, 1.335764, 21.426154], [0.577317, 4.171788, 21.069133], [7.915563, 2.543239, 19.198831], [-0.884702, 5.386602, 18.829289], [0.58442, 3.75125, 16.970006], [7.927959, 1.308255, 16.598886], [-0.877076, 4.957828, 14.738959], [6.464486, 2.516984, 14.365011], [7.936999, 0.879196, 12.508877], [-0.859797, 3.724486, 12.136543], [6.475964, 2.097384, 10.277162], [0.611534, 4.926113, 9.92324], [-0.859152, 3.333877, 8.037778]]}}, {"cell": "(10-11) twin boundary with one Li", "site": "in place of one Ti, 0.0 Å from site 6, with like sites only 2.94 Å apart, 12 neighbours at 2.80–2.98 Å and the next at 4.08", "energy_from_the_grain_eV": -0.054, "k_mesh": [4, 6, 1], "energy_eV": -208065.98070720417, "stress_GPa": [[1.8872, 0.0331, -0.0942], [0.0331, -0.1509, 0.3215], [-0.0942, 0.3215, -0.2356]], "total_site_moment_bohr_magnetons": 0.0, "start_made_by": "relaxation in the learned potential PET-MAD", "start_angstrom": {"symbols": ["Ti", "Ti", "Ti", "Ti", "Ti", "Ti", "Ti", "Ti", "Ti", "Ti", "Ti", "Ti", "Ti", "Ti", "Ti", "Ti", "Ti", "Ti", "Ti", "Ti", "Ti", "Ti", "Ti", "Ti", "Ti", "Ti", "Ti", "Ti", "Ti", "Ti", "Ti", "Ti", "Ti", "Ti", "Ti", "Ti", "Ti", "Ti", "Ti", "Ti", "Ti", "Ti", "Ti", "Ti", "Ti", "Ti", "Ti", "Ti", "Ti", "Ti", "Ti", "Ti", "Ti", "Ti", "Ti", "Ti", "Ti", "Ti", "Ti", "Ti", "Ti", "Ti", "Ti", "Ti", "Ti", "Ti", "Ti", "Li", "Ti", "Ti", "Ti", "Ti", "Ti", "Ti", "Ti", "Ti", "Ti", "Ti", "Ti", "Ti", "Ti", "Ti", "Ti", "Ti"], "cell": [[8.8053, 0.0, 0.0], [-1.46755, 5.287906, 0.0], [-0.073378, 0.969449, 31.313173]], "positions": [[3.498568, 5.418754, 23.644759], [3.495829, 1.709034, 25.548799], [2.024771, 4.21895, 25.863814], [0.552983, 2.957546, 27.975135], [3.495752, 5.748882, 27.948767], [2.025403, 4.254133, 30.092396], [0.557274, 1.726229, 30.371647], [3.560724, 4.523086, 1.012042], [2.088679, 1.984448, 1.293194], [0.632776, 0.462027, 3.466839], [3.55395, 3.288798, 3.398592], [2.099392, 2.030992, 5.517814], [3.563065, 4.539501, 5.81795], [0.652103, 0.814607, 7.651472], [2.034491, 2.949204, 23.306405], [0.568659, 1.34253, 21.418863], [3.508108, 4.178216, 21.061829], [2.042853, 2.548155, 19.193812], [2.048888, 5.392165, 18.823405], [3.518546, 3.753162, 16.966592], [2.056626, 1.311514, 16.593534], [2.058973, 4.957726, 14.741608], [0.596256, 2.517502, 14.366549], [2.065884, 0.873794, 12.5165], [2.072713, 3.719226, 12.140958], [0.610461, 2.08483, 10.268662], [3.552668, 4.926803, 9.92788], [2.076361, 3.310209, 8.059216], [6.432331, 5.419101, 23.644008], [6.433418, 1.707878, 25.552821], [4.961834, 4.217526, 25.864602], [3.488328, 2.956676, 27.976024], [6.431098, 5.748926, 27.954291], [4.958092, 4.258421, 30.092352], [3.493175, 1.728447, 30.375503], [6.498723, 4.52155, 1.008113], [5.026105, 1.987371, 1.292497], [3.5618, 0.496311, 3.429613], [6.49341, 3.339011, 3.411372], [5.024363, 2.032094, 5.516657], [6.476923, 4.544664, 5.832874], [3.55729, 0.851336, 7.706212], [4.970262, 2.949193, 23.306052], [3.503665, 1.342109, 21.418404], [6.443484, 4.178501, 21.06244], [4.978014, 2.548083, 19.193959], [4.983615, 5.391965, 18.824593], [6.453269, 3.753032, 16.966119], [4.992579, 1.311126, 16.59369], [4.996843, 4.958815, 14.738215], [3.533821, 2.517486, 14.365351], [5.005592, 0.876695, 12.5161], [5.014845, 3.72534, 12.137446], [3.547167, 2.077653, 10.294505], [6.486817, 4.941407, 9.888733], [5.020787, 3.324187, 8.038584], [0.562753, 5.418635, 23.642845], [0.56299, 1.708425, 25.549473], [-0.909152, 4.218163, 25.863577], [6.424094, 2.957547, 27.979906], [0.557804, 5.747876, 27.954289], [-0.913933, 4.25377, 30.099657], [6.419448, 1.72547, 30.380976], [0.624919, 4.510972, 1.007278], [7.967062, 1.998189, 1.322846], [6.480673, 0.491435, 3.423464], [0.613254, 3.29888, 3.381617], [7.952945, 2.03832, 5.479059], [0.625871, 4.5465, 5.814778], [6.449883, 0.860656, 7.678288], [7.903918, 2.94952, 23.305814], [6.438343, 1.34185, 21.41828], [0.573575, 4.178738, 21.061266], [7.912711, 2.548158, 19.195392], [-0.886557, 5.392177, 18.825152], [0.581721, 3.753414, 16.96691], [7.927545, 1.31069, 16.597483], [-0.879345, 4.959369, 14.73721], [6.471801, 2.516238, 14.367073], [7.937902, 0.878039, 12.499614], [-0.862866, 3.723087, 12.135107], [6.474435, 2.093668, 10.268938], [0.608571, 4.92055, 9.918258], [-0.846288, 3.316586, 8.043266]]}, "relaxed_by_dft_angstrom": {"symbols": ["Ti", "Ti", "Ti", "Ti", "Ti", "Ti", "Ti", "Ti", "Ti", "Ti", "Ti", "Ti", "Ti", "Ti", "Ti", "Ti", "Ti", "Ti", "Ti", "Ti", "Ti", "Ti", "Ti", "Ti", "Ti", "Ti", "Ti", "Ti", "Ti", "Ti", "Ti", "Ti", "Ti", "Ti", "Ti", "Ti", "Ti", "Ti", "Ti", "Ti", "Ti", "Ti", "Ti", "Ti", "Ti", "Ti", "Ti", "Ti", "Ti", "Ti", "Ti", "Ti", "Ti", "Ti", "Ti", "Ti", "Ti", "Ti", "Ti", "Ti", "Ti", "Ti", "Ti", "Ti", "Ti", "Ti", "Ti", "Li", "Ti", "Ti", "Ti", "Ti", "Ti", "Ti", "Ti", "Ti", "Ti", "Ti", "Ti", "Ti", "Ti", "Ti", "Ti", "Ti"], "cell": [[8.8053, 0.0, 0.0], [-1.46755, 5.287906, 0.0], [-0.073378, 0.969449, 31.313173]], "positions": [[3.501936, 5.412743, 23.644496], [3.499616, 1.706345, 25.546233], [2.029023, 4.214239, 25.863859], [0.561067, 2.953725, 27.970792], [3.494299, 5.746518, 27.949806], [2.023744, 4.261432, 30.092191], [0.555353, 1.727265, 30.361869], [3.558497, 4.53013, 1.011402], [2.087223, 2.006474, 1.292461], [0.63467, 0.48295, 3.452977], [3.558789, 3.301559, 3.405737], [2.091148, 2.017617, 5.526545], [3.55639, 4.502802, 5.828271], [0.654467, 0.778458, 7.653988], [2.038583, 2.942942, 23.305183], [0.571949, 1.334631, 21.4202], [3.512068, 4.171763, 21.061761], [2.046007, 2.543534, 19.19555], [2.051185, 5.38785, 18.826262], [3.518624, 3.75216, 16.968141], [2.058081, 1.310522, 16.596678], [2.059896, 4.958937, 14.741594], [0.592689, 2.521978, 14.372629], [2.056699, 0.882245, 12.517251], [2.067631, 3.729356, 12.136848], [0.604883, 2.095357, 10.266253], [3.547098, 4.924719, 9.93015], [2.064826, 3.31634, 8.07227], [6.435942, 5.411865, 23.644744], [6.435423, 1.707316, 25.548526], [4.963974, 4.21498, 25.864908], [3.494505, 2.954187, 27.971942], [6.430052, 5.747898, 27.949764], [4.963144, 4.265079, 30.091141], [3.495604, 1.735687, 30.368606], [6.504027, 4.531616, 1.006679], [5.022518, 2.006539, 1.292326], [3.555437, 0.498016, 3.433234], [6.497847, 3.360093, 3.413129], [5.042198, 2.012244, 5.520364], [6.441133, 4.547272, 5.825601], [3.549547, 0.852527, 7.699239], [4.973435, 2.943178, 23.305337], [3.506905, 1.334791, 21.419383], [6.447254, 4.171369, 21.06256], [4.981147, 2.54262, 19.195512], [4.986734, 5.386977, 18.825519], [6.456722, 3.750555, 16.967855], [4.99209, 1.311386, 16.596041], [4.994523, 4.959392, 14.744386], [3.531111, 2.517699, 14.368908], [5.00185, 0.88418, 12.515313], [5.003432, 3.732595, 12.142841], [3.54565, 2.079776, 10.300681], [6.485569, 4.948647, 9.901688], [5.007389, 3.33571, 8.052197], [0.566543, 5.41191, 23.643153], [0.566709, 1.705647, 25.545885], [-0.904847, 4.213627, 25.865634], [6.428889, 2.954009, 27.977075], [0.55969, 5.745306, 27.954952], [-0.910104, 4.257144, 30.087689], [6.420605, 1.73329, 30.377712], [0.629536, 4.534404, 1.004048], [7.976464, 2.014266, 1.295387], [6.486974, 0.509322, 3.378609], [0.619488, 3.306335, 3.36333], [7.955404, 2.033706, 5.472374], [0.635055, 4.516787, 5.789899], [6.438904, 0.862575, 7.709316], [7.908109, 2.942726, 23.305881], [6.442246, 1.334342, 21.418779], [0.577044, 4.171317, 21.061548], [7.915332, 2.543376, 19.196615], [-0.884232, 5.387983, 18.82679], [0.58391, 3.752073, 16.970766], [7.928131, 1.309218, 16.600084], [-0.87883, 4.963141, 14.739902], [6.470343, 2.519383, 14.367714], [7.940319, 0.879619, 12.509059], [-0.862232, 3.72126, 12.141266], [6.462032, 2.106899, 10.289965], [0.593204, 4.92778, 9.9217], [-0.851809, 3.287619, 8.053024]]}}, {"cell": "(10-11) twin boundary with one Li", "site": "in place of one Ti, 0.0 Å from site 8, with like sites only 2.88 Å apart, 12 neighbours at 2.85–2.97 Å and the next at 4.09", "energy_from_the_grain_eV": 0.037, "k_mesh": [4, 6, 1], "energy_eV": -208065.89047485773, "stress_GPa": [[1.9668, 0.0178, -0.1091], [0.0178, -0.2382, 0.3062], [-0.1091, 0.3062, -0.3204]], "total_site_moment_bohr_magnetons": 0.0, "start_made_by": "relaxation in the learned potential PET-MAD", "start_angstrom": {"symbols": ["Ti", "Ti", "Ti", "Ti", "Ti", "Ti", "Ti", "Ti", "Ti", "Ti", "Ti", "Ti", "Ti", "Ti", "Ti", "Ti", "Ti", "Ti", "Ti", "Ti", "Ti", "Ti", "Ti", "Ti", "Ti", "Ti", "Ti", "Ti", "Ti", "Ti", "Ti", "Ti", "Ti", "Ti", "Ti", "Ti", "Ti", "Ti", "Ti", "Ti", "Ti", "Ti", "Ti", "Ti", "Ti", "Ti", "Ti", "Ti", "Ti", "Ti", "Ti", "Ti", "Ti", "Ti", "Ti", "Ti", "Ti", "Ti", "Ti", "Ti", "Ti", "Ti", "Ti", "Ti", "Ti", "Ti", "Ti", "Ti", "Ti", "Ti", "Li", "Ti", "Ti", "Ti", "Ti", "Ti", "Ti", "Ti", "Ti", "Ti", "Ti", "Ti", "Ti", "Ti"], "cell": [[8.8053, 0.0, 0.0], [-1.46755, 5.287906, 0.0], [-0.073378, 0.969449, 31.313173]], "positions": [[3.51229, 5.397678, 23.641789], [3.501299, 1.721196, 25.51818], [2.017976, 4.222463, 25.868452], [0.558775, 2.954062, 27.947534], [3.498943, 5.747497, 27.937236], [2.025229, 4.256792, 30.067173], [0.554291, 1.727276, 30.349454], [3.564543, 4.52748, 0.986077], [2.093314, 1.9945, 1.270799], [0.626752, 0.507049, 3.413679], [3.557204, 3.299859, 3.382153], [2.089985, 2.040686, 5.493564], [3.553355, 4.548783, 5.809687], [0.617585, 0.843987, 7.712656], [2.039948, 2.92366, 23.338621], [0.574747, 1.330926, 21.438714], [3.503531, 4.163645, 21.080153], [2.045281, 2.547178, 19.211957], [2.054712, 5.391622, 18.836899], [3.515192, 3.749655, 16.98234], [2.052383, 1.309709, 16.612425], [2.055616, 4.956778, 14.758812], [0.596668, 2.514703, 14.387695], [2.065271, 0.874138, 12.530699], [2.071678, 3.718629, 12.159689], [0.605684, 2.086242, 10.294424], [3.545906, 4.9233, 9.936849], [2.080916, 3.312173, 8.051778], [6.424634, 5.417631, 23.654229], [6.394621, 1.721805, 25.511108], [4.96858, 4.225343, 25.848196], [3.493645, 2.94741, 27.966583], [6.436744, 5.764145, 27.902675], [4.965802, 4.265795, 30.065025], [3.494395, 1.728715, 30.35871], [6.499642, 4.52745, 0.988761], [5.031268, 1.996475, 1.267517], [3.562453, 0.50616, 3.411155], [6.491849, 3.300247, 3.383116], [5.024493, 2.040701, 5.494431], [6.488632, 4.548717, 5.811535], [3.552493, 0.843734, 7.713246], [4.983669, 2.927249, 23.331615], [3.502469, 1.331432, 21.437097], [6.468092, 4.223228, 21.079153], [4.979266, 2.552397, 19.215028], [4.973624, 5.394859, 18.837523], [6.448903, 3.752399, 16.981806], [4.99036, 1.312016, 16.612809], [4.991949, 4.956525, 14.757671], [3.530779, 2.515098, 14.384567], [5.00019, 0.873849, 12.530386], [5.006833, 3.718725, 12.158272], [3.540572, 2.086132, 10.294031], [6.481714, 4.923035, 9.9364], [5.015351, 3.311726, 8.052249], [0.564351, 5.413614, 23.638899], [0.602222, 1.678086, 25.489803], [-0.902391, 4.212435, 25.861228], [6.422257, 2.96313, 27.951867], [0.556301, 5.744665, 27.935501], [-0.913813, 4.261161, 30.06857], [6.427719, 1.73228, 30.352285], [0.627288, 4.526574, 0.984719], [7.966095, 1.995421, 1.267803], [6.496335, 0.507038, 3.413018], [0.621023, 3.300709, 3.381937], [7.959867, 2.040674, 5.494054], [0.618366, 4.549089, 5.809964], [6.486849, 0.843941, 7.713246], [7.901213, 2.950077, 23.30161], [6.435107, 1.323433, 21.418323], [0.548281, 4.186571, 21.039329], [7.904451, 2.536085, 19.216195], [-0.890966, 5.385285, 18.847643], [0.583293, 3.75445, 16.990366], [7.925875, 1.310851, 16.610044], [-0.878614, 4.955981, 14.760129], [6.465909, 2.514297, 14.384429], [7.935582, 0.874184, 12.53029], [-0.863177, 3.718381, 12.159751], [6.476592, 2.085995, 10.294246], [0.610986, 4.922863, 9.936642], [-0.854615, 3.31191, 8.051688]]}, "relaxed_by_dft_angstrom": {"symbols": ["Ti", "Ti", "Ti", "Ti", "Ti", "Ti", "Ti", "Ti", "Ti", "Ti", "Ti", "Ti", "Ti", "Ti", "Ti", "Ti", "Ti", "Ti", "Ti", "Ti", "Ti", "Ti", "Ti", "Ti", "Ti", "Ti", "Ti", "Ti", "Ti", "Ti", "Ti", "Ti", "Ti", "Ti", "Ti", "Ti", "Ti", "Ti", "Ti", "Ti", "Ti", "Ti", "Ti", "Ti", "Ti", "Ti", "Ti", "Ti", "Ti", "Ti", "Ti", "Ti", "Ti", "Ti", "Ti", "Ti", "Ti", "Ti", "Ti", "Ti", "Ti", "Ti", "Ti", "Ti", "Ti", "Ti", "Ti", "Ti", "Ti", "Ti", "Li", "Ti", "Ti", "Ti", "Ti", "Ti", "Ti", "Ti", "Ti", "Ti", "Ti", "Ti", "Ti", "Ti"], "cell": [[8.8053, 0.0, 0.0], [-1.46755, 5.287906, 0.0], [-0.073378, 0.969449, 31.313173]], "positions": [[3.512387, 5.366103, 23.646751], [3.50148, 1.692881, 25.526563], [2.015717, 4.202736, 25.885174], [0.561804, 2.952698, 27.953778], [3.497245, 5.737967, 27.923789], [2.025222, 4.260444, 30.068027], [0.551784, 1.734883, 30.346786], [3.562884, 4.530733, 0.98819], [2.089728, 2.000226, 1.268163], [0.621355, 0.516489, 3.415294], [3.55718, 3.307931, 3.382254], [2.087328, 2.050662, 5.491918], [3.550499, 4.557726, 5.810537], [0.614325, 0.852461, 7.710574], [2.046759, 2.907673, 23.343238], [0.595828, 1.355315, 21.442221], [3.508602, 4.151665, 21.084841], [2.04848, 2.546617, 19.196431], [2.062906, 5.397898, 18.838036], [3.514403, 3.744828, 16.983685], [2.048598, 1.305433, 16.609589], [2.059227, 4.962888, 14.755946], [0.597209, 2.516954, 14.386977], [2.064394, 0.880287, 12.530447], [2.068107, 3.723379, 12.158979], [0.602517, 2.093343, 10.292719], [3.543057, 4.931085, 9.934065], [2.076387, 3.320736, 8.051124], [6.406076, 5.404979, 23.662125], [6.401033, 1.700706, 25.526516], [4.964609, 4.217213, 25.864976], [3.501303, 2.940123, 27.970845], [6.433508, 5.754529, 27.900868], [4.964256, 4.269151, 30.069854], [3.495325, 1.73499, 30.359901], [6.499364, 4.533078, 0.989606], [5.028655, 2.001478, 1.267552], [3.556603, 0.515403, 3.411988], [6.492331, 3.308888, 3.382245], [5.021569, 2.049801, 5.491461], [6.484791, 4.55746, 5.811159], [3.548575, 0.852008, 7.711276], [4.980668, 2.90171, 23.328893], [3.502755, 1.311205, 21.432574], [6.474947, 4.248609, 21.091091], [4.995319, 2.552692, 19.220923], [4.974043, 5.385449, 18.84069], [6.452337, 3.758041, 16.970687], [4.995981, 1.307123, 16.62202], [4.994192, 4.962276, 14.75867], [3.532859, 2.520139, 14.384303], [4.997323, 0.879452, 12.525952], [5.005234, 3.724956, 12.158667], [3.538597, 2.094506, 10.293002], [6.477316, 4.930347, 9.934494], [5.011508, 3.320649, 8.050205], [0.582025, 5.380575, 23.613455], [0.604768, 1.625507, 25.492358], [-0.892953, 4.178323, 25.882895], [6.421532, 2.957928, 27.965119], [0.553128, 5.742121, 27.935245], [-0.913945, 4.263073, 30.06717], [6.422508, 1.7361, 30.354056], [0.62571, 4.531016, 0.983441], [7.963111, 2.003054, 1.266378], [6.49181, 0.516168, 3.412785], [0.621514, 3.308826, 3.380506], [7.956748, 2.050564, 5.492346], [0.615207, 4.557746, 5.809503], [6.48444, 0.852681, 7.711302], [7.907695, 2.947036, 23.300101], [6.426045, 1.331552, 21.409619], [0.554614, 4.178514, 21.032345], [7.901563, 2.528773, 19.198298], [-0.88491, 5.382416, 18.849583], [0.590455, 3.754861, 16.984942], [7.930668, 1.3149, 16.608195], [-0.880156, 4.956193, 14.753854], [6.461772, 2.515252, 14.381671], [7.935638, 0.88084, 12.526294], [-0.865229, 3.724844, 12.15611], [6.472799, 2.093292, 10.294174], [0.608927, 4.931468, 9.936269], [-0.857489, 3.32122, 8.05131]]}}, {"cell": "clean Σ7(0001) twist boundary", "k_mesh": [5, 5, 1], "energy_eV": -210364.32520815844, "stress_GPa": [[0.4088, 0.0046, 0.0438], [0.0046, 0.4026, -0.0083], [0.0438, -0.0083, -0.0734]], "total_site_moment_bohr_magnetons": 0.0, "start_made_by": "relaxation in the learned potential PET-MAD", "start_angstrom": {"symbols": ["Ti", "Ti", "Ti", "Ti", "Ti", "Ti", "Ti", "Ti", "Ti", "Ti", "Ti", "Ti", "Ti", "Ti", "Ti", "Ti", "Ti", "Ti", "Ti", "Ti", "Ti", "Ti", "Ti", "Ti", "Ti", "Ti", "Ti", "Ti", "Ti", "Ti", "Ti", "Ti", "Ti", "Ti", "Ti", "Ti", "Ti", "Ti", "Ti", "Ti", "Ti", "Ti", "Ti", "Ti", "Ti", "Ti", "Ti", "Ti", "Ti", "Ti", "Ti", "Ti", "Ti", "Ti", "Ti", "Ti", "Ti", "Ti", "Ti", "Ti", "Ti", "Ti", "Ti", "Ti", "Ti", "Ti", "Ti", "Ti", "Ti", "Ti", "Ti", "Ti", "Ti", "Ti", "Ti", "Ti", "Ti", "Ti", "Ti", "Ti", "Ti", "Ti", "Ti", "Ti"], "cell": [[7.33775, 2.541871, 0.0], [1.46755, 7.625613, 0.0], [-0.807153, 4.109358, 27.962689]], "positions": [[0.026623, 4.550749, 22.176398], [5.825414, 6.242931, 24.492771], [1.443164, 7.153359, 22.154396], [-0.039264, 6.23098, 24.472934], [2.839313, 9.519885, 22.172895], [1.373653, 8.772107, 24.494245], [2.772875, 4.527202, 22.146873], [2.87773, 11.276286, 24.491378], [4.385766, 6.988224, 22.151148], [2.867953, 6.221687, 24.470263], [5.801226, 9.612466, 22.259482], [4.328165, 8.735731, 24.47146], [7.204472, 12.22364, 22.175711], [5.783534, 11.327519, 24.471704], [-0.05712, 4.52746, 26.816563], [8.087363, 9.731562, 1.180415], [1.414667, 7.071048, 26.822029], [0.752149, 2.10999, 1.174958], [2.874695, 9.606024, 26.821847], [2.220345, 4.650887, 1.187647], [4.339095, 12.153985, 26.8162], [3.68633, 7.198532, 1.180938], [4.343913, 7.060491, 26.81604], [3.691148, 2.105037, 1.180778], [5.809898, 9.608135, 26.809331], [5.155548, 4.652999, 1.175131], [7.278094, 12.149033, 26.82202], [6.615577, 7.187975, 1.174949], [2.20483, 8.016091, 3.504207], [8.003621, 9.708273, 5.82058], [2.246709, 2.931503, 3.525274], [0.825771, 2.035382, 5.821267], [3.702078, 5.523291, 3.525518], [2.229017, 4.646557, 5.737496], [5.16229, 8.037336, 3.526715], [3.644477, 7.270799, 5.84583], [5.152513, 2.982736, 3.5056], [5.257368, 9.73182, 5.850105], [6.65659, 5.486916, 3.502733], [5.19093, 4.739137, 5.824083], [8.069507, 8.028043, 3.524044], [6.587079, 7.105664, 5.842582], [1.187914, 5.883676, 19.805427], [6.852117, 8.249996, 17.506863], [4.00826, 4.930708, 19.802612], [2.271343, 4.645324, 17.484077], [0.864103, 8.848567, 19.831449], [6.462654, 11.196822, 17.506618], [3.422934, 7.851151, 19.801925], [1.804136, 7.528878, 17.486944], [6.150036, 6.64869, 19.827175], [4.536603, 6.490963, 17.485551], [3.073543, 10.793614, 19.823926], [-0.062819, 2.831692, 17.508059], [5.809677, 9.610839, 19.71884], [4.107738, 9.386911, 17.505388], [1.18703, 5.976793, 15.156475], [6.843214, 8.282229, 12.840503], [3.912207, 4.888755, 15.156302], [2.230226, 4.648986, 12.827987], [8.110665, 11.428146, 15.162122], [6.428339, 11.178031, 12.840684], [3.492051, 7.798444, 15.161759], [1.814521, 7.558761, 12.834696], [6.215722, 6.700261, 15.162282], [4.538192, 6.460579, 12.835219], [1.601905, 3.080992, 15.156294], [-0.080422, 2.830876, 12.834856], [5.800017, 9.610037, 15.168991], [4.118037, 9.370268, 12.840676], [1.178126, 6.009026, 10.490115], [6.842329, 8.375347, 8.191551], [3.922505, 4.872112, 10.49159], [2.220566, 4.648183, 8.278138], [8.093062, 11.42733, 10.488919], [4.9567, 3.465408, 8.173052], [3.493641, 7.768059, 10.511427], [1.880207, 7.610332, 8.169803], [6.226108, 6.730145, 10.510034], [4.607309, 6.407872, 8.195053], [1.567589, 3.0622, 10.49036], [7.16614, 5.410455, 8.165529], [5.7589, 9.613698, 10.512901], [4.021983, 9.328314, 8.194366]]}, "relaxed_by_dft_angstrom": {"symbols": ["Ti", "Ti", "Ti", "Ti", "Ti", "Ti", "Ti", "Ti", "Ti", "Ti", "Ti", "Ti", "Ti", "Ti", "Ti", "Ti", "Ti", "Ti", "Ti", "Ti", "Ti", "Ti", "Ti", "Ti", "Ti", "Ti", "Ti", "Ti", "Ti", "Ti", "Ti", "Ti", "Ti", "Ti", "Ti", "Ti", "Ti", "Ti", "Ti", "Ti", "Ti", "Ti", "Ti", "Ti", "Ti", "Ti", "Ti", "Ti", "Ti", "Ti", "Ti", "Ti", "Ti", "Ti", "Ti", "Ti", "Ti", "Ti", "Ti", "Ti", "Ti", "Ti", "Ti", "Ti", "Ti", "Ti", "Ti", "Ti", "Ti", "Ti", "Ti", "Ti", "Ti", "Ti", "Ti", "Ti", "Ti", "Ti", "Ti", "Ti", "Ti", "Ti", "Ti", "Ti"], "cell": [[7.33775, 2.541871, 0.0], [1.46755, 7.625613, 0.0], [-0.807153, 4.109358, 27.962689]], "positions": [[0.007538, 4.531087, 22.194856], [5.830472, 6.239214, 24.503041], [1.451933, 7.139139, 22.212168], [-0.025719, 6.205534, 24.46635], [2.840224, 9.545436, 22.193443], [1.378052, 8.770845, 24.504069], [2.784829, 4.533236, 22.210653], [2.882158, 11.272352, 24.502992], [4.376082, 6.989799, 22.211891], [2.869798, 6.218972, 24.490351], [5.806058, 9.609981, 22.290383], [4.308313, 8.737464, 24.465899], [7.233891, 12.211301, 22.194242], [5.804477, 11.345759, 24.466899], [-0.050602, 4.526741, 26.825124], [8.080845, 9.732282, 1.171854], [1.408092, 7.073894, 26.839852], [0.749481, 2.105907, 1.159146], [2.868053, 9.599207, 26.83786], [2.221505, 4.652288, 1.194995], [4.342495, 12.149384, 26.834923], [3.684075, 7.195319, 1.170644], [4.346168, 7.063703, 26.826334], [3.687748, 2.109639, 1.162055], [5.808738, 9.606734, 26.801983], [5.16219, 4.659815, 1.159118], [7.280762, 12.153115, 26.837832], [6.622151, 7.185128, 1.157126], [2.199771, 8.019809, 3.493937], [8.022705, 9.727936, 5.802122], [2.225766, 2.913264, 3.530079], [0.796352, 2.047722, 5.802736], [3.72193, 5.521559, 3.531079], [2.224185, 4.649041, 5.706595], [5.160445, 8.040051, 3.506627], [3.654161, 7.269223, 5.785087], [5.148085, 2.986671, 3.493986], [5.245414, 9.725786, 5.786325], [6.652191, 5.488178, 3.492909], [5.190019, 4.713587, 5.803535], [8.055962, 8.053489, 3.530628], [6.578311, 7.119883, 5.78481], [1.196551, 5.907739, 19.784879], [6.871194, 8.244237, 17.512423], [3.976363, 4.930169, 19.78408], [2.26679, 4.645786, 17.474254], [0.855242, 8.858607, 19.767669], [6.449977, 11.221532, 17.511423], [3.433357, 7.825809, 19.783466], [1.798564, 7.526868, 17.47533], [6.159613, 6.646559, 19.766432], [4.530526, 6.489388, 17.475281], [3.060123, 10.783664, 19.766154], [-0.06554, 2.829856, 17.487971], [5.804268, 9.610326, 19.68794], [4.085717, 9.368309, 17.511972], [1.190667, 5.967999, 15.140462], [6.839576, 8.291023, 12.856516], [3.911244, 4.893536, 15.140491], [2.229669, 4.650717, 12.820639], [8.1058, 11.425136, 15.143399], [6.421177, 11.177827, 12.858508], [3.485732, 7.800195, 15.153199], [1.815423, 7.554941, 12.844989], [6.21482, 6.704081, 15.151989], [4.544511, 6.458828, 12.843779], [1.609066, 3.081195, 15.13847], [-0.075557, 2.833887, 12.853579], [5.800575, 9.608305, 15.176339], [4.118999, 9.365486, 12.856487], [1.159049, 6.014785, 10.484555], [6.833692, 8.351283, 8.212099], [3.944527, 4.890713, 10.485006], [2.225975, 4.648697, 8.309038], [8.095783, 11.429166, 10.509007], [4.970121, 3.475358, 8.230824], [3.499718, 7.769634, 10.521697], [1.87063, 7.612464, 8.230546], [6.23168, 6.732154, 10.521648], [4.596886, 6.433213, 8.213512], [1.580266, 3.03749, 10.485555], [7.175001, 5.400415, 8.229309], [5.763454, 9.613237, 10.522724], [4.05388, 9.328853, 8.212898]]}}, {"cell": "Σ7(0001) twist boundary with one Li", "site": "in place of one Ti, 0.1 Å from site 3, with like sites only 2.95 Å apart, 12 neighbours at 2.64–3.32 Å and the next at 3.85", "energy_from_the_grain_eV": -0.079, "k_mesh": [5, 5, 1], "energy_eV": -208064.18722177725, "stress_GPa": [[0.4992, -0.0685, 0.1154], [-0.0685, 0.5485, -0.0692], [0.1154, -0.0692, -0.0949]], "total_site_moment_bohr_magnetons": 0.0, "start_made_by": "relaxation in the learned potential PET-MAD", "start_angstrom": {"symbols": ["Ti", "Ti", "Ti", "Ti", "Ti", "Ti", "Ti", "Ti", "Ti", "Ti", "Ti", "Ti", "Ti", "Ti", "Ti", "Ti", "Ti", "Ti", "Ti", "Ti", "Ti", "Ti", "Ti", "Ti", "Ti", "Ti", "Ti", "Ti", "Ti", "Ti", "Ti", "Ti", "Ti", "Ti", "Ti", "Ti", "Ti", "Ti", "Ti", "Ti", "Ti", "Ti", "Ti", "Ti", "Ti", "Ti", "Ti", "Ti", "Li", "Ti", "Ti", "Ti", "Ti", "Ti", "Ti", "Ti", "Ti", "Ti", "Ti", "Ti", "Ti", "Ti", "Ti", "Ti", "Ti", "Ti", "Ti", "Ti", "Ti", "Ti", "Ti", "Ti", "Ti", "Ti", "Ti", "Ti", "Ti", "Ti", "Ti", "Ti", "Ti", "Ti", "Ti", "Ti"], "cell": [[7.33775, 2.541871, 0.0], [1.46755, 7.625613, 0.0], [-0.807153, 4.109358, 27.962689]], "positions": [[-0.093057, 4.613394, 22.192567], [5.752582, 6.282299, 24.481997], [1.339954, 7.145193, 22.262777], [-0.109549, 6.250794, 24.484841], [2.731132, 9.63537, 22.266419], [1.300429, 8.811883, 24.521001], [2.71584, 4.568744, 22.190475], [2.805317, 11.331957, 24.503672], [4.284136, 7.024741, 22.173559], [2.813012, 6.263603, 24.478849], [5.707652, 9.666713, 22.293331], [4.227913, 8.763915, 24.440553], [7.169086, 12.252803, 22.15926], [5.733018, 11.381979, 24.474333], [-0.110272, 4.555264, 26.832109], [8.036723, 9.758474, 1.174226], [1.353844, 7.10533, 26.850453], [0.704101, 2.133027, 1.165458], [2.812437, 9.635428, 26.845707], [2.176195, 4.682105, 1.200423], [4.285382, 12.186025, 26.837574], [3.641366, 7.22423, 1.175506], [4.289728, 7.100594, 26.82421], [3.645404, 2.138409, 1.165973], [5.745954, 9.641596, 26.806686], [5.11816, 4.686751, 1.160713], [7.218394, 12.184752, 26.835864], [6.578229, 7.211778, 1.164775], [2.171621, 8.03658, 3.499456], [8.011021, 9.74363, 5.813913], [2.197192, 2.930259, 3.535899], [0.784671, 2.05498, 5.807868], [3.691188, 5.536719, 3.534306], [2.201565, 4.660796, 5.711361], [5.132189, 8.057037, 3.513352], [3.641659, 7.271496, 5.792293], [5.121943, 3.004348, 3.497289], [5.230211, 9.738673, 5.783309], [6.623943, 5.507371, 3.501404], [5.170235, 4.722904, 5.80441], [8.023577, 8.071897, 3.537549], [6.556026, 7.127364, 5.803733], [1.294785, 5.849103, 19.807144], [6.953816, 8.203155, 17.52695], [3.996522, 4.841505, 19.791247], [2.328888, 4.603257, 17.477764], [0.887931, 8.834382, 19.771075], [6.525153, 11.181964, 17.535381], [3.516575, 7.812679, 19.768144], [1.870062, 7.500293, 17.459689], [6.272594, 6.570105, 19.744236], [4.595441, 6.443101, 17.497385], [3.149869, 10.727983, 19.757177], [0.017185, 2.766068, 17.499708], [5.95436, 9.539097, 19.705613], [4.195042, 9.329711, 17.493672], [1.257358, 5.941416, 15.14744], [6.891032, 8.270902, 12.866105], [3.976788, 4.867187, 15.150858], [2.281341, 4.624769, 12.827497], [8.167273, 11.393622, 15.144538], [6.470241, 11.15835, 12.866943], [3.552957, 7.770633, 15.212895], [1.868733, 7.533507, 12.853868], [6.27577, 6.677176, 15.163355], [4.592476, 6.439689, 12.857097], [1.672283, 3.047992, 15.141453], [-0.028423, 2.816083, 12.860633], [5.866575, 9.584169, 15.180963], [4.16618, 9.340638, 12.86205], [1.199551, 5.996963, 10.496149], [6.868057, 8.342795, 8.228856], [3.985936, 4.879755, 10.491573], [2.260993, 4.637139, 8.315272], [8.133038, 11.412487, 10.516445], [5.001545, 3.462279, 8.227226], [3.537654, 7.756592, 10.535977], [1.893285, 7.597496, 8.245036], [6.266417, 6.720503, 10.532868], [4.623009, 6.431737, 8.213939], [1.61727, 3.022894, 10.490888], [7.199342, 5.395608, 8.244959], [5.79942, 9.602399, 10.527472], [4.07841, 9.31622, 8.217961]]}, "relaxed_by_dft_angstrom": {"symbols": ["Ti", "Ti", "Ti", "Ti", "Ti", "Ti", "Ti", "Ti", "Ti", "Ti", "Ti", "Ti", "Ti", "Ti", "Ti", "Ti", "Ti", "Ti", "Ti", "Ti", "Ti", "Ti", "Ti", "Ti", "Ti", "Ti", "Ti", "Ti", "Ti", "Ti", "Ti", "Ti", "Ti", "Ti", "Ti", "Ti", "Ti", "Ti", "Ti", "Ti", "Ti", "Ti", "Ti", "Ti", "Ti", "Ti", "Ti", "Ti", "Li", "Ti", "Ti", "Ti", "Ti", "Ti", "Ti", "Ti", "Ti", "Ti", "Ti", "Ti", "Ti", "Ti", "Ti", "Ti", "Ti", "Ti", "Ti", "Ti", "Ti", "Ti", "Ti", "Ti", "Ti", "Ti", "Ti", "Ti", "Ti", "Ti", "Ti", "Ti", "Ti", "Ti", "Ti", "Ti"], "cell": [[7.33775, 2.541871, 0.0], [1.46755, 7.625613, 0.0], [-0.807153, 4.109358, 27.962689]], "positions": [[-0.060435, 4.592646, 22.181449], [5.766073, 6.268789, 24.477586], [1.365815, 7.127328, 22.257125], [-0.070479, 6.226017, 24.504803], [2.770026, 9.605597, 22.273898], [1.31263, 8.794611, 24.511615], [2.760144, 4.53204, 22.239814], [2.815265, 11.320577, 24.511574], [4.316652, 7.028655, 22.175375], [2.838946, 6.268275, 24.477192], [5.79113, 9.652665, 22.310998], [4.271491, 8.761419, 24.446868], [7.188325, 12.254333, 22.147327], [5.76321, 11.364948, 24.482442], [-0.104231, 4.544715, 26.833661], [8.042042, 9.754734, 1.176698], [1.368492, 7.101671, 26.854624], [0.708237, 2.1266, 1.169346], [2.827, 9.624503, 26.85283], [2.176229, 4.678478, 1.199017], [4.294377, 12.184788, 26.837841], [3.646422, 7.220682, 1.175742], [4.306435, 7.094469, 26.829117], [3.649936, 2.134902, 1.16659], [5.761156, 9.637075, 26.819952], [5.119964, 4.683277, 1.164129], [7.233972, 12.182893, 26.832737], [6.580737, 7.21242, 1.164001], [2.165, 8.041954, 3.503526], [7.997322, 9.753795, 5.821406], [2.190185, 2.936118, 3.537213], [0.76744, 2.065834, 5.809087], [3.679556, 5.541512, 3.532524], [2.185574, 4.671249, 5.713478], [5.126923, 8.05617, 3.517095], [3.628671, 7.280964, 5.794405], [5.11652, 3.007512, 3.493934], [5.213543, 9.74709, 5.77524], [6.618803, 5.514241, 3.504883], [5.149815, 4.733796, 5.798283], [8.016819, 8.07709, 3.536806], [6.54038, 7.135899, 5.802189], [1.240953, 5.82428, 19.804205], [6.918577, 8.243438, 17.478153], [3.987137, 4.85424, 19.796236], [2.304535, 4.604785, 17.455796], [0.843313, 8.871694, 19.778649], [6.501388, 11.192368, 17.494577], [3.484949, 7.847149, 19.807755], [1.834485, 7.51138, 17.464018], [6.228294, 6.622915, 19.744628], [4.559457, 6.436839, 17.510594], [3.082442, 10.749355, 19.800836], [-0.005617, 2.789785, 17.485061], [5.95033, 9.580911, 19.708382], [4.189638, 9.35916, 17.483853], [1.249963, 5.940725, 15.145056], [6.892625, 8.265839, 12.858774], [3.968421, 4.86727, 15.140458], [2.281498, 4.61611, 12.822953], [8.163674, 11.383136, 15.136983], [6.471557, 11.157777, 12.847551], [3.545547, 7.766969, 15.241034], [1.875772, 7.529467, 12.855722], [6.252533, 6.673824, 15.161362], [4.585243, 6.444416, 12.861877], [1.661554, 3.044522, 15.141479], [-0.035889, 2.815997, 12.857909], [5.852327, 9.591248, 15.156568], [4.159273, 9.329998, 12.862107], [1.208382, 5.990198, 10.497451], [6.884491, 8.336837, 8.228747], [3.99137, 4.874021, 10.486906], [2.270747, 4.628346, 8.312571], [8.137654, 11.405657, 10.506611], [5.014103, 3.457216, 8.214475], [3.543364, 7.750212, 10.532026], [1.900987, 7.587754, 8.243394], [6.269414, 6.713874, 10.529603], [4.630453, 6.426451, 8.211021], [1.622723, 3.019439, 10.489797], [7.210645, 5.38566, 8.249078], [5.806453, 9.59936, 10.518103], [4.092007, 9.311652, 8.218176]]}}, {"cell": "Σ7(0001) twist boundary with one Li", "site": "in place of one Ti, 0.0 Å from site 7, with like sites only 2.86 Å apart, 12 neighbours at 2.87–2.96 Å and the next at 4.08", "energy_from_the_grain_eV": -0.006, "k_mesh": [5, 5, 1], "energy_eV": -208064.11356243282, "stress_GPa": [[0.5065, -0.0057, 0.0693], [-0.0057, 0.5146, 0.0134], [0.0693, 0.0134, 0.0535]], "total_site_moment_bohr_magnetons": 0.0, "start_made_by": "relaxation in the learned potential PET-MAD", "start_angstrom": {"symbols": ["Ti", "Ti", "Ti", "Ti", "Ti", "Ti", "Ti", "Ti", "Ti", "Ti", "Ti", "Ti", "Ti", "Ti", "Ti", "Ti", "Ti", "Ti", "Ti", "Li", "Ti", "Ti", "Ti", "Ti", "Ti", "Ti", "Ti", "Ti", "Ti", "Ti", "Ti", "Ti", "Ti", "Ti", "Ti", "Ti", "Ti", "Ti", "Ti", "Ti", "Ti", "Ti", "Ti", "Ti", "Ti", "Ti", "Ti", "Ti", "Ti", "Ti", "Ti", "Ti", "Ti", "Ti", "Ti", "Ti", "Ti", "Ti", "Ti", "Ti", "Ti", "Ti", "Ti", "Ti", "Ti", "Ti", "Ti", "Ti", "Ti", "Ti", "Ti", "Ti", "Ti", "Ti", "Ti", "Ti", "Ti", "Ti", "Ti", "Ti", "Ti", "Ti", "Ti", "Ti"], "cell": [[7.33775, 2.541871, 0.0], [1.46755, 7.625613, 0.0], [-0.807153, 4.109358, 27.962689]], "positions": [[0.004991, 4.536929, 22.205145], [5.826372, 6.238672, 24.510855], [1.444626, 7.142175, 22.230912], [-0.031358, 6.21239, 24.474961], [2.830013, 9.543057, 22.199545], [1.37835, 8.77521, 24.569943], [2.782778, 4.534455, 22.218557], [2.883243, 11.271066, 24.511937], [4.376251, 6.982323, 22.216508], [2.858608, 6.21911, 24.502746], [5.795948, 9.611079, 22.297344], [4.297692, 8.740189, 24.47372], [7.234187, 12.209584, 22.204618], [5.801443, 11.35424, 24.478377], [-0.053854, 4.526552, 26.829502], [8.096643, 9.761635, 1.174088], [1.412023, 7.073739, 26.848813], [0.712108, 2.11491, 1.161604], [2.859192, 9.612251, 26.84552], [2.215722, 4.65464, 1.222469], [4.33755, 12.150909, 26.854873], [3.643271, 7.248572, 1.173241], [4.338216, 7.06729, 26.83139], [3.74094, 2.120943, 1.166789], [5.807357, 9.612023, 26.810061], [5.164989, 4.634056, 1.161538], [7.266075, 12.149741, 26.846896], [6.593569, 7.134688, 1.162598], [2.194871, 8.02185, 3.497396], [8.019342, 9.736872, 5.807912], [2.22581, 2.909935, 3.527944], [0.798024, 2.05417, 5.801385], [3.720537, 5.537355, 3.529342], [2.21802, 4.656227, 5.659217], [5.152656, 8.044357, 3.500213], [3.656321, 7.267598, 5.787416], [5.14173, 2.994715, 3.496462], [5.235501, 9.732191, 5.781875], [6.650572, 5.495379, 3.497342], [5.184925, 4.721157, 5.803692], [8.033973, 8.063036, 3.534183], [6.573598, 7.130661, 5.789995], [1.211911, 5.907888, 19.796829], [6.880978, 8.241103, 17.520734], [3.98957, 4.927611, 19.794025], [2.275458, 4.64459, 17.481672], [0.870151, 8.858328, 19.786889], [6.458393, 11.219398, 17.518492], [3.443927, 7.827131, 19.787264], [1.806861, 7.526124, 17.483702], [6.173367, 6.641809, 19.774224], [4.538797, 6.488132, 17.482955], [3.07821, 10.777966, 19.770453], [-0.057685, 2.826424, 17.496026], [5.819268, 9.605238, 19.693947], [4.096097, 9.366439, 17.517713], [1.200084, 5.96727, 15.146153], [6.847537, 8.28883, 12.862527], [3.920436, 4.893328, 15.146232], [2.238098, 4.647692, 12.825188], [8.115757, 11.425097, 15.149688], [6.429341, 11.177154, 12.862656], [3.495024, 7.799712, 15.157776], [1.821968, 7.552095, 12.85115], [6.223935, 6.703401, 15.157388], [4.551496, 6.456358, 12.848825], [1.618612, 3.081268, 15.143365], [-0.065824, 2.830656, 12.858206], [5.810946, 9.608106, 15.18062], [4.126938, 9.364311, 12.861424], [1.171535, 6.008335, 10.48653], [6.844609, 8.34792, 8.224295], [3.948823, 4.888178, 10.483365], [2.235192, 4.644711, 8.292743], [8.103124, 11.426443, 10.511764], [4.979895, 3.469083, 8.228697], [3.508433, 7.770777, 10.527818], [1.879024, 7.604159, 8.24082], [6.239057, 6.729152, 10.527334], [4.605262, 6.431923, 8.216746], [1.589325, 3.039368, 10.483726], [7.181155, 5.397547, 8.232928], [5.772662, 9.61149, 10.526526], [4.062315, 9.324138, 8.216617]]}, "relaxed_by_dft_angstrom": {"symbols": ["Ti", "Ti", "Ti", "Ti", "Ti", "Ti", "Ti", "Ti", "Ti", "Ti", "Ti", "Ti", "Ti", "Ti", "Ti", "Ti", "Ti", "Ti", "Ti", "Li", "Ti", "Ti", "Ti", "Ti", "Ti", "Ti", "Ti", "Ti", "Ti", "Ti", "Ti", "Ti", "Ti", "Ti", "Ti", "Ti", "Ti", "Ti", "Ti", "Ti", "Ti", "Ti", "Ti", "Ti", "Ti", "Ti", "Ti", "Ti", "Ti", "Ti", "Ti", "Ti", "Ti", "Ti", "Ti", "Ti", "Ti", "Ti", "Ti", "Ti", "Ti", "Ti", "Ti", "Ti", "Ti", "Ti", "Ti", "Ti", "Ti", "Ti", "Ti", "Ti", "Ti", "Ti", "Ti", "Ti", "Ti", "Ti", "Ti", "Ti", "Ti", "Ti", "Ti", "Ti"], "cell": [[7.33775, 2.541871, 0.0], [1.46755, 7.625613, 0.0], [-0.807153, 4.109358, 27.962689]], "positions": [[0.004631, 4.539564, 22.197807], [5.831059, 6.232208, 24.501913], [1.438699, 7.143603, 22.240578], [-0.029596, 6.213184, 24.472185], [2.824504, 9.54293, 22.211075], [1.375279, 8.76876, 24.598434], [2.779686, 4.533946, 22.205432], [2.888194, 11.262563, 24.501997], [4.36875, 6.979235, 22.219746], [2.850584, 6.215973, 24.489485], [5.788415, 9.604715, 22.295864], [4.296408, 8.737782, 24.470523], [7.239261, 12.199122, 22.215508], [5.80636, 11.360359, 24.470032], [-0.049257, 4.530321, 26.806894], [8.104375, 9.760274, 1.170462], [1.413925, 7.06763, 26.870234], [0.713271, 2.11808, 1.156952], [2.868043, 9.614029, 26.86465], [2.214365, 4.653875, 1.223347], [4.336752, 12.148041, 26.838352], [3.646032, 7.242412, 1.170953], [4.344792, 7.061401, 26.806896], [3.740661, 2.118162, 1.160226], [5.801356, 9.61052, 26.786466], [5.162169, 4.624878, 1.155986], [7.264012, 12.152824, 26.865384], [6.592901, 7.138125, 1.156692], [2.199325, 8.033703, 3.520697], [8.021438, 9.733393, 5.813648], [2.225077, 2.907554, 3.522308], [0.794513, 2.058938, 5.808446], [3.724867, 5.537108, 3.519603], [2.21904, 4.65745, 5.66149], [5.154418, 8.044596, 3.502564], [3.664368, 7.27168, 5.78702], [5.151547, 2.983253, 3.517783], [5.229331, 9.72504, 5.781037], [6.637495, 5.492257, 3.515412], [5.181203, 4.720811, 5.807805], [8.038287, 8.06365, 3.521373], [6.57016, 7.140129, 5.783658], [1.211391, 5.912163, 19.801214], [6.883647, 8.243575, 17.517953], [3.986509, 4.92873, 19.787202], [2.276374, 4.646086, 17.481731], [0.86584, 8.863858, 19.788753], [6.462969, 11.220637, 17.5185], [3.447243, 7.830179, 19.790944], [1.807802, 7.528649, 17.490129], [6.172159, 6.647679, 19.768267], [4.540102, 6.491488, 17.482081], [3.071373, 10.782412, 19.774235], [-0.056797, 2.826451, 17.500983], [5.818361, 9.610609, 19.695066], [4.098681, 9.369421, 17.518587], [1.200951, 5.968601, 15.148908], [6.848923, 8.288601, 12.860301], [3.92137, 4.89174, 15.1461], [2.23826, 4.648876, 12.828385], [8.115287, 11.423107, 15.151732], [6.429326, 11.177902, 12.863421], [3.493677, 7.799336, 15.159019], [1.823992, 7.552457, 12.851559], [6.223803, 6.702926, 15.156767], [4.55176, 6.457679, 12.847278], [1.617916, 3.080807, 15.145147], [-0.06577, 2.832524, 12.859556], [5.810774, 9.607329, 15.181071], [4.128135, 9.365496, 12.859986], [1.172862, 6.004656, 10.486418], [6.844291, 8.345434, 8.217912], [3.944258, 4.887876, 10.485156], [2.234319, 4.645544, 8.290082], [8.102356, 11.426796, 10.51051], [4.980711, 3.47593, 8.233729], [3.50729, 7.772076, 10.525527], [1.872835, 7.607928, 8.240915], [6.237122, 6.727387, 10.524406], [4.600159, 6.432191, 8.215991], [1.592334, 3.042349, 10.485269], [7.183865, 5.393615, 8.238389], [5.775483, 9.610956, 10.524578], [4.064238, 9.328483, 8.21428]]}}, {"cell": "Σ7(0001) twist boundary with one Li", "site": "in place of one Ti, 0.1 Å from site 1, with like sites only 2.60 Å apart, 10 neighbours at 2.50–3.07 Å and the next at 3.84", "energy_from_the_grain_eV": 0.076, "k_mesh": [5, 5, 1], "energy_eV": -208064.03252537161, "stress_GPa": [[0.405, 0.0075, 0.0371], [0.0075, 0.4098, -0.0143], [0.0371, -0.0143, -0.1234]], "total_site_moment_bohr_magnetons": 0.0, "start_made_by": "relaxation in the learned potential PET-MAD", "start_angstrom": {"symbols": ["Ti", "Ti", "Ti", "Ti", "Ti", "Ti", "Ti", "Ti", "Ti", "Ti", "Ti", "Ti", "Ti", "Ti", "Ti", "Ti", "Ti", "Ti", "Ti", "Ti", "Ti", "Ti", "Ti", "Ti", "Ti", "Ti", "Ti", "Ti", "Ti", "Ti", "Ti", "Ti", "Ti", "Ti", "Ti", "Ti", "Ti", "Ti", "Ti", "Ti", "Ti", "Ti", "Ti", "Ti", "Ti", "Ti", "Ti", "Ti", "Ti", "Ti", "Ti", "Ti", "Ti", "Ti", "Ti", "Ti", "Ti", "Ti", "Ti", "Ti", "Ti", "Ti", "Ti", "Ti", "Ti", "Ti", "Ti", "Ti", "Ti", "Ti", "Ti", "Ti", "Ti", "Li", "Ti", "Ti", "Ti", "Ti", "Ti", "Ti", "Ti", "Ti", "Ti", "Ti"], "cell": [[7.33775, 2.541871, 0.0], [1.46755, 7.625613, 0.0], [-0.807153, 4.109358, 27.962689]], "positions": [[0.00521, 4.534286, 22.201712], [5.827204, 6.242307, 24.50855], [1.449506, 7.138884, 22.220944], [-0.028963, 6.209254, 24.472929], [2.837938, 9.545213, 22.195526], [1.375686, 8.774982, 24.510217], [2.783381, 4.533745, 22.213374], [2.879779, 11.275147, 24.50835], [4.376579, 6.986524, 22.213113], [2.867464, 6.221677, 24.496579], [5.804539, 9.612146, 22.295075], [4.305577, 8.739676, 24.471286], [7.23342, 12.212135, 22.199042], [5.801364, 11.348556, 24.472896], [-0.051039, 4.526617, 26.831545], [8.081984, 9.736047, 1.181558], [1.408191, 7.073252, 26.846299], [0.748676, 2.106893, 1.1693], [2.870201, 9.601352, 26.843453], [2.222233, 4.654324, 1.188645], [4.342358, 12.150766, 26.840172], [3.684295, 7.199176, 1.17765], [4.345099, 7.065931, 26.832212], [3.691639, 2.111498, 1.169328], [5.809289, 9.607827, 26.808669], [5.164994, 4.65888, 1.169218], [7.27882, 12.155084, 26.843773], [6.621169, 7.184546, 1.163955], [2.203072, 8.02259, 3.506587], [8.038502, 9.707019, 5.826813], [2.223969, 2.91594, 3.542111], [0.805871, 2.062792, 5.829027], [3.722351, 5.512073, 3.542216], [2.225858, 4.644226, 5.688124], [5.162996, 8.038834, 3.513581], [3.661762, 7.248938, 5.778457], [5.154785, 2.980161, 3.508958], [5.232808, 9.725227, 5.786151], [6.648493, 5.485225, 3.505989], [5.17497, 4.704951, 5.829055], [8.066303, 8.052393, 3.541087], [6.593115, 7.128083, 5.78045], [1.206533, 5.907877, 19.791329], [6.87601, 8.243863, 17.518957], [3.983654, 4.929551, 19.78925], [2.269699, 4.646972, 17.472644], [0.862972, 8.859531, 19.773867], [6.452297, 11.223465, 17.515062], [3.439882, 7.827891, 19.78449], [1.801036, 7.527224, 17.480496], [6.16874, 6.64351, 19.771761], [4.533128, 6.490305, 17.480517], [3.072227, 10.780005, 19.766948], [-0.060686, 2.829206, 17.492781], [5.814427, 9.607735, 19.69207], [4.090955, 9.369294, 17.515999], [1.195897, 5.967127, 15.14638], [6.846531, 8.291294, 12.863738], [3.911788, 4.898323, 15.145793], [2.232649, 4.654133, 12.764065], [8.110688, 11.428494, 15.147183], [6.422543, 11.189001, 12.865327], [3.489594, 7.806603, 15.157607], [1.810347, 7.553156, 12.85298], [6.215658, 6.705964, 15.157664], [4.542962, 6.459044, 12.84998], [1.617133, 3.087911, 15.143253], [-0.065243, 2.832524, 12.862981], [5.808716, 9.60946, 15.180786], [4.120733, 9.372971, 12.864392], [1.174041, 6.015791, 10.501017], [6.810066, 8.322305, 8.23174], [3.935813, 4.884594, 10.499693], [2.230045, 4.652599, 8.223702], [8.098462, 11.432913, 10.510728], [5.00413, 3.432171, 8.250604], [3.498595, 7.780113, 10.532265], [1.89533, 7.65805, 8.248851], [6.230974, 6.728506, 10.533201], [4.590002, 6.470994, 8.230308], [1.579244, 3.055243, 10.502624], [7.129511, 5.394671, 8.24979], [5.772466, 9.614807, 10.53442], [4.091892, 9.324241, 8.233732]]}, "relaxed_by_dft_angstrom": {"symbols": ["Ti", "Ti", "Ti", "Ti", "Ti", "Ti", "Ti", "Ti", "Ti", "Ti", "Ti", "Ti", "Ti", "Ti", "Ti", "Ti", "Ti", "Ti", "Ti", "Ti", "Ti", "Ti", "Ti", "Ti", "Ti", "Ti", "Ti", "Ti", "Ti", "Ti", "Ti", "Ti", "Ti", "Ti", "Ti", "Ti", "Ti", "Ti", "Ti", "Ti", "Ti", "Ti", "Ti", "Ti", "Ti", "Ti", "Ti", "Ti", "Ti", "Ti", "Ti", "Ti", "Ti", "Ti", "Ti", "Ti", "Ti", "Ti", "Ti", "Ti", "Ti", "Ti", "Ti", "Ti", "Ti", "Ti", "Ti", "Ti", "Ti", "Ti", "Ti", "Ti", "Ti", "Li", "Ti", "Ti", "Ti", "Ti", "Ti", "Ti", "Ti", "Ti", "Ti", "Ti"], "cell": [[7.33775, 2.541871, 0.0], [1.46755, 7.625613, 0.0], [-0.807153, 4.109358, 27.962689]], "positions": [[0.008287, 4.531318, 22.198363], [5.832466, 6.241026, 24.507312], [1.455262, 7.138445, 22.217522], [-0.024985, 6.205583, 24.472072], [2.843183, 9.546611, 22.197194], [1.380135, 8.770049, 24.508386], [2.787279, 4.534677, 22.215934], [2.883638, 11.273329, 24.505809], [4.376754, 6.989673, 22.219756], [2.871837, 6.218404, 24.491111], [5.807801, 9.609353, 22.295684], [4.310928, 8.737683, 24.473144], [7.235285, 12.209516, 22.201206], [5.804636, 11.34481, 24.472588], [-0.04892, 4.525717, 26.831101], [8.081937, 9.72947, 1.177007], [1.407945, 7.073556, 26.843056], [0.751518, 2.107024, 1.164482], [2.870334, 9.599799, 26.84157], [2.221668, 4.651096, 1.190463], [4.342862, 12.149006, 26.839854], [3.683629, 7.185653, 1.173205], [4.346231, 7.063629, 26.833174], [3.680102, 2.114452, 1.164621], [5.810704, 9.60834, 26.808731], [5.160717, 4.659416, 1.163914], [7.281308, 12.155052, 26.841738], [6.630773, 7.189195, 1.160295], [2.199297, 8.033897, 3.488151], [8.017967, 9.724942, 5.820326], [2.214702, 2.938557, 3.552914], [0.80197, 2.043992, 5.82135], [3.704525, 5.496885, 3.553064], [2.22373, 4.648488, 5.763469], [5.161712, 8.03964, 3.498157], [3.650996, 7.273634, 5.759824], [5.160659, 2.978884, 3.489092], [5.252824, 9.725244, 5.763483], [6.640114, 5.481182, 3.4881], [5.189431, 4.720203, 5.820634], [8.084727, 8.049343, 3.553933], [6.574123, 7.114516, 5.764291], [1.196867, 5.908775, 19.787654], [6.872287, 8.24455, 17.51867], [3.975916, 4.928841, 19.78895], [2.269575, 4.645535, 17.473962], [0.857907, 8.86077, 19.779286], [6.453006, 11.222495, 17.521236], [3.437419, 7.828537, 19.793298], [1.800605, 7.527299, 17.487189], [6.162773, 6.644693, 19.773308], [4.532178, 6.489643, 17.484649], [3.062355, 10.782609, 19.769224], [-0.060765, 2.830619, 17.502224], [5.807592, 9.609501, 19.696936], [4.091039, 9.369997, 17.518676], [1.199806, 5.961502, 15.146312], [6.851308, 8.290775, 12.869211], [3.904002, 4.893503, 15.145944], [2.231532, 4.653135, 12.728286], [8.109332, 11.425544, 15.162417], [6.425248, 11.191453, 12.871426], [3.488528, 7.808061, 15.166276], [1.809822, 7.551752, 12.857455], [6.211567, 6.701168, 15.163757], [4.541261, 6.455599, 12.855428], [1.617076, 3.09206, 15.143814], [-0.061433, 2.830305, 12.86618], [5.810265, 9.606508, 15.188832], [4.121331, 9.376954, 12.869207], [1.171332, 6.030394, 10.518116], [6.800424, 8.328151, 8.209418], [3.957189, 4.879368, 10.518058], [2.2342, 4.6531, 8.263858], [8.100456, 11.430337, 10.531989], [5.030482, 3.400368, 8.20793], [3.502162, 7.775784, 10.559253], [1.915615, 7.701987, 8.205342], [6.233633, 6.732096, 10.560759], [4.60093, 6.485866, 8.207295], [1.569307, 3.041434, 10.518177], [7.08605, 5.395276, 8.207288], [5.77161, 9.615638, 10.560718], [4.101008, 9.311334, 8.210863]]}}], "run_times": ["r²SCAN lattice constants in the DFT code (2 atoms): 86 s on 16 vCPUs (Intel Xeon).", "r²SCAN equation of state in the DFT code (2 atoms): 23 s on 16 vCPUs (Intel Xeon).", "vibrations with the learned potential PET-MAD (96 atoms): 45 s on 16 vCPUs (AMD EPYC).", "search for sites, and vibrations, with the learned potential PET-MAD, 4 runs (84 to 112 atoms): 108 to 522 s each on 16 vCPUs (AMD EPYC).", "r²SCAN relaxation, 15 runs (84 to 113 atoms): 31 to 1,471 s each on 16 vCPUs (AMD EPYC, Intel Xeon).", "search for the boundary's structure with the learned potential PET-MAD, 3 runs (84 to 112 atoms): 113 to 236 s each on 16 vCPUs (AMD EPYC, Intel Xeon)."]}